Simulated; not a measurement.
{"material": "Pd in Ag at 450 K", "family": "solutes at the grain boundaries of a chip's metals", "design": {"metal": "Ag", "solute": "Pd", "kelvin": 450}, "subject": "A solute's segregation to high-angle grain boundaries of a metal", "method": "The DFT code: r²SCAN with PAW at 420 eV and Gaussian smearing of 0.2 eV, extrapolated to none, with spin where the host is Ni, and a starting spin on solutes that may keep one. One solute lies in a cube of 108 atoms, or at one of three high-angle boundaries in a periodic bicrystal of 88 to 100. The learned potential PET-OMat (or PET-MAD, for O and F in Ni) picks up to four sites at each, and DFT relaxes them. The boundaries' widths, the harmonic vibrations and the thermal expansion come from such a potential. White and Coghlan's isotherm combines the sites. Each energy is corrected, from DFT's stress, for the strain that the cell would release if the grain could swell or the boundary widen. The boundary's stiffness is the potential's.", "check_against_measurements": {"summary": "Fourteen pairs, eleven in Cu or Ni and one each in Al, Pt and Nb, were compared with tracer diffusion, Auger spectra, microanalysis and boundary energies (among them Divinski and co-workers' on Ag, Bi, Ge and Ni in Cu), whose methods can differ by 0.3 eV, and by 0.9 for Fe in Cu. The change between two solutes, which was tested only in Cu and Ni, was 0.28 eV off, against 0.46 for predicting no change (in Cu alone, 0.27 against 0.34), with 17 of 18 large changes in the right direction, and our values were on average 0.2 eV too strong, and up to 0.5, or 0.7 for Co in Nb, a metal that isn't offered because one of our boundaries in it is unsound. The measured values were about 0.6 of ours, so the error grows with the strength, and none stronger than −1.1 eV was checked outside Fe. In Fe, which isn't offered, ten pairs did worse than predicting no change (0.55 against 0.35). Six more pairs, whose measurements are probably only bounds, came out 0.2 to 0.7 eV stronger than those, and nothing checks a solute in Ag, the deepest site or the added volume. The clean boundaries' energies, which the reports print, failed a check against hot metals (0.92 J/m² in Cu, against 0.63).", "properties": {"free energy of segregation to the boundaries": {"bar": "missed, with an error in a change of 0.28 eV on the fourteen pairs that we picked after seeing the measurements and before calculating, which is just at the bar and beats the 0.46 of predicting no change, and of 0.47 eV, with 12 of 18 large changes in the right direction, under the rules as first written, where predicting no change gives 0.39", "least_change_taken_as_resolved": "0.55 eV"}}, "failed": {"a clean boundary's energy": "an error in a change of 0.60 in the logarithm, against a bar of 0.30 and 0.50 for predicting no change"}}, "limits": "Three ordered boundaries stand for a polycrystal's. The sites fill independently, so solutes neither attract nor repel one another, beyond their own images 7 to 10 Å away. Whether the solute would dissolve or precipitate isn't tested. A site is set aside if the boundary rebuilds around it and stays so without the solute. In the small cell one grain can slide about 1 Å towards a solute. Such sites are kept, and their number is rough. A solute with no preference comes out near −0.05 eV, since the sites that are counted can make several monolayers. A solute with spin starts from one state in each cell, and no lower one is sought. In test cells of non-magnetic metals, of which only Cu's had a grain boundary, other starts lowered none by more than 0.13 eV, except Co in Au (0.7 eV).", "values": [{"property": "volume that one dissolved atom adds", "value": -3.044, "unit": "Å³"}, {"property": "free energy of segregation to the boundaries", "value": -0.013, "unit": "eV"}, {"property": "segregation energy at the deepest site that was calculated", "value": -0.025, "unit": "eV"}], "free_energy_of_segregation_eV_by_kelvin": {"400": -0.011, "500": -0.015, "600": -0.02, "700": -0.026, "800": -0.033, "900": -0.043}, "report": "Ag is fcc here, with a = 4.105 Å and a bulk modulus of 102 GPa.\nIn the grain, Pd (in place of one Ag, 12 neighbours at 2.88 Å and the next at 4.11) changes the volume by -3.04 Å³, or -18% of one Ag atom's. The learned potential PET-OMat relaxed that cell, and r²SCAN's forces on it were too small to ask for a further step.\nThe energy to move one Pd from the grain to each site, without vibrations, so that a negative one attracts it. The learned potential PET-OMat picked and first relaxed these sites, and r²SCAN in the DFT code relaxed them further wherever its forces asked for that. A site's number names a place in that clean boundary, and is the same for every solute in this metal. Its count can take in other sites that are nearly alike.\n  Σ5(210) tilt, clean 0.58 J/m² at 0 K:\n    -0.00 eV, counted as 10.6 sites/nm² (in place of one Ag, 0.0 Å from site 5, with like sites only 2.87 Å apart, 12 neighbours at 2.74–2.96 Å and the next at 4.05)\n    +0.05 eV, counted as 10.6 sites/nm² (in place of one Ag, 0.0 Å from site 4, 12 neighbours at 2.77–3.03 Å and the next at 4.00)\n    +0.10 eV, counted as 10.6 sites/nm² (in place of one Ag, 0.0 Å from site 1, with like sites only 2.62 Å apart, 10 neighbours at 2.60–3.09 Å and the next at 3.90)\n    +0.18 eV, counted as 5.3 sites/nm² (interstitial, 11 neighbours at 2.60–3.31 Å and the next at 4.11)\n  Σ9(221) tilt, clean 0.45 J/m² at 0 K:\n    -0.02 eV, counted as 11.9 sites/nm² (in place of one Ag, 0.0 Å from site 8, with like sites only 2.90 Å apart, 12 neighbours at 2.83–2.90 Å and the next at 4.02)\n    +0.02 eV, counted as 4.0 sites/nm² (in place of one Ag, 0.0 Å from site 10, with like sites only 2.90 Å apart, 12 neighbours at 2.83–2.93 Å and the next at 4.07)\n    +0.05 eV, counted as 7.9 sites/nm² (in place of one Ag, 0.1 Å from site 6, with like sites only 2.90 Å apart, 11 neighbours at 2.82–2.91 Å and the next at 4.06)\n  Σ5(100) twist, clean 0.47 J/m² at 0 K:\n    +0.00 eV, counted as 19.0 sites/nm² (in place of one Ag, 0.0 Å from site 4, 12 neighbours at 2.84–2.91 Å and the next at 4.06)\n    +0.02 eV, counted as 4.7 sites/nm² (in place of one Ag, 0.0 Å from site 3, with like sites only 2.85 Å apart, 12 neighbours at 2.82–3.01 Å and the next at 4.05)\n    +0.09 eV, counted as 19.0 sites/nm² (in place of one Ag, 0.1 Å from site 1, with like sites only 2.71 Å apart, 10 neighbours at 2.68–2.98 Å and the next at 3.77)\n    +0.56 eV, counted as 4.7 sites/nm² (interstitial, with the grains slid, 9 neighbours at 2.62–2.88 Å and the next at 3.33)\nTo the three boundaries together, at 450 K and a quarter of a monolayer, the free energy of segregation is -0.01 eV. It would be -0.02 without the vibrations and thermal expansion, which are the learned potential's, on the structures that it relaxed.", "cells": [{"cell": "clean grain", "dft_version": "0.2.0", "k_mesh": [6, 6, 6], "energy_eV": -821225.5032094361, "stress_GPa": [[0.0319, -0.0, 0.0], [-0.0, 0.0319, -0.0], [0.0, -0.0, 0.0319]], "total_site_moment_bohr_magnetons": 0.0, "start_made_by": "the ideal lattice", "start_angstrom": {"symbols": ["Ag", "Ag", "Ag", "Ag", "Ag", "Ag", "Ag", "Ag", "Ag", "Ag", "Ag", "Ag", "Ag", "Ag", "Ag", "Ag", "Ag", "Ag", "Ag", "Ag", "Ag", "Ag", "Ag", "Ag", "Ag", "Ag", "Ag", "Ag", "Ag", "Ag", "Ag", "Ag", "Ag", "Ag", "Ag", "Ag", "Ag", "Ag", "Ag", "Ag", "Ag", "Ag", "Ag", "Ag", "Ag", "Ag", "Ag", "Ag", "Ag", "Ag", "Ag", "Ag", "Ag", "Ag", "Ag", "Ag", "Ag", "Ag", "Ag", "Ag", "Ag", "Ag", "Ag", "Ag", "Ag", "Ag", "Ag", "Ag", "Ag", "Ag", "Ag", "Ag", "Ag", "Ag", "Ag", "Ag", "Ag", "Ag", "Ag", "Ag", "Ag", "Ag", "Ag", "Ag", "Ag", "Ag", "Ag", "Ag", "Ag", "Ag", "Ag", "Ag", "Ag", "Ag", "Ag", "Ag", "Ag", "Ag", "Ag", "Ag", "Ag", "Ag", "Ag", "Ag", "Ag", "Ag", "Ag", "Ag"], "cell": [[12.3144, 0.0, 0.0], [0.0, 12.3144, 0.0], [0.0, 0.0, 12.3144]], "positions": [[0.0, 0.0, 0.0], [0.0, 2.0524, 2.0524], [2.0524, 0.0, 2.0524], [2.0524, 2.0524, 0.0], [0.0, 0.0, 4.1048], [0.0, 2.0524, 6.1572], [2.0524, 0.0, 6.1572], [2.0524, 2.0524, 4.1048], [0.0, 0.0, 8.2096], [0.0, 2.0524, 10.262], [2.0524, 0.0, 10.262], [2.0524, 2.0524, 8.2096], [0.0, 4.1048, 0.0], [0.0, 6.1572, 2.0524], [2.0524, 4.1048, 2.0524], [2.0524, 6.1572, 0.0], [0.0, 4.1048, 4.1048], [0.0, 6.1572, 6.1572], [2.0524, 4.1048, 6.1572], [2.0524, 6.1572, 4.1048], [0.0, 4.1048, 8.2096], [0.0, 6.1572, 10.262], [2.0524, 4.1048, 10.262], [2.0524, 6.1572, 8.2096], [0.0, 8.2096, 0.0], [0.0, 10.262, 2.0524], [2.0524, 8.2096, 2.0524], [2.0524, 10.262, 0.0], [0.0, 8.2096, 4.1048], [0.0, 10.262, 6.1572], [2.0524, 8.2096, 6.1572], [2.0524, 10.262, 4.1048], [0.0, 8.2096, 8.2096], [0.0, 10.262, 10.262], [2.0524, 8.2096, 10.262], [2.0524, 10.262, 8.2096], [4.1048, 0.0, 0.0], [4.1048, 2.0524, 2.0524], [6.1572, 0.0, 2.0524], [6.1572, 2.0524, 0.0], [4.1048, 0.0, 4.1048], [4.1048, 2.0524, 6.1572], [6.1572, 0.0, 6.1572], [6.1572, 2.0524, 4.1048], [4.1048, 0.0, 8.2096], [4.1048, 2.0524, 10.262], [6.1572, 0.0, 10.262], [6.1572, 2.0524, 8.2096], [4.1048, 4.1048, 0.0], [4.1048, 6.1572, 2.0524], [6.1572, 4.1048, 2.0524], [6.1572, 6.1572, 0.0], [4.1048, 4.1048, 4.1048], [4.1048, 6.1572, 6.1572], [6.1572, 4.1048, 6.1572], [6.1572, 6.1572, 4.1048], [4.1048, 4.1048, 8.2096], [4.1048, 6.1572, 10.262], [6.1572, 4.1048, 10.262], [6.1572, 6.1572, 8.2096], [4.1048, 8.2096, 0.0], [4.1048, 10.262, 2.0524], [6.1572, 8.2096, 2.0524], [6.1572, 10.262, 0.0], [4.1048, 8.2096, 4.1048], [4.1048, 10.262, 6.1572], [6.1572, 8.2096, 6.1572], [6.1572, 10.262, 4.1048], [4.1048, 8.2096, 8.2096], [4.1048, 10.262, 10.262], [6.1572, 8.2096, 10.262], [6.1572, 10.262, 8.2096], [8.2096, 0.0, 0.0], [8.2096, 2.0524, 2.0524], [10.262, 0.0, 2.0524], [10.262, 2.0524, 0.0], [8.2096, 0.0, 4.1048], [8.2096, 2.0524, 6.1572], [10.262, 0.0, 6.1572], [10.262, 2.0524, 4.1048], [8.2096, 0.0, 8.2096], [8.2096, 2.0524, 10.262], [10.262, 0.0, 10.262], [10.262, 2.0524, 8.2096], [8.2096, 4.1048, 0.0], [8.2096, 6.1572, 2.0524], [10.262, 4.1048, 2.0524], [10.262, 6.1572, 0.0], [8.2096, 4.1048, 4.1048], [8.2096, 6.1572, 6.1572], [10.262, 4.1048, 6.1572], [10.262, 6.1572, 4.1048], [8.2096, 4.1048, 8.2096], [8.2096, 6.1572, 10.262], [10.262, 4.1048, 10.262], [10.262, 6.1572, 8.2096], [8.2096, 8.2096, 0.0], [8.2096, 10.262, 2.0524], [10.262, 8.2096, 2.0524], [10.262, 10.262, 0.0], [8.2096, 8.2096, 4.1048], [8.2096, 10.262, 6.1572], [10.262, 8.2096, 6.1572], [10.262, 10.262, 4.1048], [8.2096, 8.2096, 8.2096], [8.2096, 10.262, 10.262], [10.262, 8.2096, 10.262], [10.262, 10.262, 8.2096]]}, "relaxed_by_dft_angstrom": {"symbols": ["Ag", "Ag", "Ag", "Ag", "Ag", "Ag", "Ag", "Ag", "Ag", "Ag", "Ag", "Ag", "Ag", "Ag", "Ag", "Ag", "Ag", "Ag", "Ag", "Ag", "Ag", "Ag", "Ag", "Ag", "Ag", "Ag", "Ag", "Ag", "Ag", "Ag", "Ag", "Ag", "Ag", "Ag", "Ag", "Ag", "Ag", "Ag", "Ag", "Ag", "Ag", "Ag", "Ag", "Ag", "Ag", "Ag", "Ag", "Ag", "Ag", "Ag", "Ag", "Ag", "Ag", "Ag", "Ag", "Ag", "Ag", "Ag", "Ag", "Ag", "Ag", "Ag", "Ag", "Ag", "Ag", "Ag", "Ag", "Ag", "Ag", "Ag", "Ag", "Ag", "Ag", "Ag", "Ag", "Ag", "Ag", "Ag", "Ag", "Ag", "Ag", "Ag", "Ag", "Ag", "Ag", "Ag", "Ag", "Ag", "Ag", "Ag", "Ag", "Ag", "Ag", "Ag", "Ag", "Ag", "Ag", "Ag", "Ag", "Ag", "Ag", "Ag", "Ag", "Ag", "Ag", "Ag", "Ag", "Ag"], "cell": [[12.3144, 0.0, 0.0], [0.0, 12.3144, 0.0], [0.0, 0.0, 12.3144]], "positions": [[0.0, 0.0, 0.0], [0.0, 2.0524, 2.0524], [2.0524, 0.0, 2.0524], [2.0524, 2.0524, 0.0], [0.0, 0.0, 4.1048], [0.0, 2.0524, 6.1572], [2.0524, 0.0, 6.1572], [2.0524, 2.0524, 4.1048], [0.0, 0.0, 8.2096], [0.0, 2.0524, 10.262], [2.0524, 0.0, 10.262], [2.0524, 2.0524, 8.2096], [0.0, 4.1048, 0.0], [0.0, 6.1572, 2.0524], [2.0524, 4.1048, 2.0524], [2.0524, 6.1572, 0.0], [0.0, 4.1048, 4.1048], [0.0, 6.1572, 6.1572], [2.0524, 4.1048, 6.1572], [2.0524, 6.1572, 4.1048], [0.0, 4.1048, 8.2096], [0.0, 6.1572, 10.262], [2.0524, 4.1048, 10.262], [2.0524, 6.1572, 8.2096], [0.0, 8.2096, 0.0], [0.0, 10.262, 2.0524], [2.0524, 8.2096, 2.0524], [2.0524, 10.262, 0.0], [0.0, 8.2096, 4.1048], [0.0, 10.262, 6.1572], [2.0524, 8.2096, 6.1572], [2.0524, 10.262, 4.1048], [0.0, 8.2096, 8.2096], [0.0, 10.262, 10.262], [2.0524, 8.2096, 10.262], [2.0524, 10.262, 8.2096], [4.1048, 0.0, 0.0], [4.1048, 2.0524, 2.0524], [6.1572, 0.0, 2.0524], [6.1572, 2.0524, 0.0], [4.1048, 0.0, 4.1048], [4.1048, 2.0524, 6.1572], [6.1572, 0.0, 6.1572], [6.1572, 2.0524, 4.1048], [4.1048, 0.0, 8.2096], [4.1048, 2.0524, 10.262], [6.1572, 0.0, 10.262], [6.1572, 2.0524, 8.2096], [4.1048, 4.1048, 0.0], [4.1048, 6.1572, 2.0524], [6.1572, 4.1048, 2.0524], [6.1572, 6.1572, 0.0], [4.1048, 4.1048, 4.1048], [4.1048, 6.1572, 6.1572], [6.1572, 4.1048, 6.1572], [6.1572, 6.1572, 4.1048], [4.1048, 4.1048, 8.2096], [4.1048, 6.1572, 10.262], [6.1572, 4.1048, 10.262], [6.1572, 6.1572, 8.2096], [4.1048, 8.2096, 0.0], [4.1048, 10.262, 2.0524], [6.1572, 8.2096, 2.0524], [6.1572, 10.262, 0.0], [4.1048, 8.2096, 4.1048], [4.1048, 10.262, 6.1572], [6.1572, 8.2096, 6.1572], [6.1572, 10.262, 4.1048], [4.1048, 8.2096, 8.2096], [4.1048, 10.262, 10.262], [6.1572, 8.2096, 10.262], [6.1572, 10.262, 8.2096], [8.2096, 0.0, 0.0], [8.2096, 2.0524, 2.0524], [10.262, 0.0, 2.0524], [10.262, 2.0524, 0.0], [8.2096, 0.0, 4.1048], [8.2096, 2.0524, 6.1572], [10.262, 0.0, 6.1572], [10.262, 2.0524, 4.1048], [8.2096, 0.0, 8.2096], [8.2096, 2.0524, 10.262], [10.262, 0.0, 10.262], [10.262, 2.0524, 8.2096], [8.2096, 4.1048, 0.0], [8.2096, 6.1572, 2.0524], [10.262, 4.1048, 2.0524], [10.262, 6.1572, 0.0], [8.2096, 4.1048, 4.1048], [8.2096, 6.1572, 6.1572], [10.262, 4.1048, 6.1572], [10.262, 6.1572, 4.1048], [8.2096, 4.1048, 8.2096], [8.2096, 6.1572, 10.262], [10.262, 4.1048, 10.262], [10.262, 6.1572, 8.2096], [8.2096, 8.2096, 0.0], [8.2096, 10.262, 2.0524], [10.262, 8.2096, 2.0524], [10.262, 10.262, 0.0], [8.2096, 8.2096, 4.1048], [8.2096, 10.262, 6.1572], [10.262, 8.2096, 6.1572], [10.262, 10.262, 4.1048], [8.2096, 8.2096, 8.2096], [8.2096, 10.262, 10.262], [10.262, 8.2096, 10.262], [10.262, 10.262, 8.2096]]}}, {"cell": "grain with one Pd", "site": "in place of one Ag, 12 neighbours at 2.88 Å and the next at 4.11", "energy_from_the_grain_eV": 0.0, "k_mesh": [6, 6, 6], "energy_eV": -820607.6221292957, "stress_GPa": [[0.1985, -0.0, -0.0], [-0.0, 0.1985, -0.0], [-0.0, -0.0, 0.1985]], "total_site_moment_bohr_magnetons": 0.0, "start_made_by": "relaxation in the learned potential PET-OMat", "start_angstrom": {"symbols": ["Pd", "Ag", "Ag", "Ag", "Ag", "Ag", "Ag", "Ag", "Ag", "Ag", "Ag", "Ag", "Ag", "Ag", "Ag", "Ag", "Ag", "Ag", "Ag", "Ag", "Ag", "Ag", "Ag", "Ag", "Ag", "Ag", "Ag", "Ag", "Ag", "Ag", "Ag", "Ag", "Ag", "Ag", "Ag", "Ag", "Ag", "Ag", "Ag", "Ag", "Ag", "Ag", "Ag", "Ag", "Ag", "Ag", "Ag", "Ag", "Ag", "Ag", "Ag", "Ag", "Ag", "Ag", "Ag", "Ag", "Ag", "Ag", "Ag", "Ag", "Ag", "Ag", "Ag", "Ag", "Ag", "Ag", "Ag", "Ag", "Ag", "Ag", "Ag", "Ag", "Ag", "Ag", "Ag", "Ag", "Ag", "Ag", "Ag", "Ag", "Ag", "Ag", "Ag", "Ag", "Ag", "Ag", "Ag", "Ag", "Ag", "Ag", "Ag", "Ag", "Ag", "Ag", "Ag", "Ag", "Ag", "Ag", "Ag", "Ag", "Ag", "Ag", "Ag", "Ag", "Ag", "Ag", "Ag", "Ag"], "cell": [[12.3144, 0.0, 0.0], [0.0, 12.3144, 0.0], [0.0, 0.0, 12.3144]], "positions": [[0.001141, 0.002503, 0.005775], [0.001141, 2.040196, 2.043468], [2.038835, 0.002503, 2.043468], [2.038835, 2.040196, 0.005775], [0.001141, 0.002503, 4.113233], [0.001141, 2.055077, 6.162975], [2.053715, 0.002503, 6.162975], [2.050837, 2.052198, 4.107251], [0.001141, 0.002503, 8.212717], [0.001141, 2.040196, 10.282482], [2.038835, 0.002503, 10.282482], [2.050837, 2.052198, 8.2187], [0.001141, 4.109961, 0.005775], [0.001141, 6.159703, 2.058349], [2.050837, 4.103979, 2.05547], [2.053715, 6.159703, 0.005775], [0.001141, 4.100783, 4.104055], [0.001141, 6.159703, 6.162975], [2.051766, 4.106136, 6.162975], [2.051766, 6.159703, 4.109408], [0.001141, 4.100783, 8.221895], [0.001141, 6.159703, 10.267601], [2.050837, 4.103979, 10.27048], [2.051766, 6.159703, 8.216542], [0.001141, 8.209445, 0.005775], [0.001141, 10.27921, 2.043468], [2.050837, 8.215428, 2.05547], [2.038835, 10.27921, 0.005775], [0.001141, 8.218623, 4.104055], [0.001141, 10.264329, 6.162975], [2.051766, 8.21327, 6.162975], [2.050837, 10.267208, 4.107251], [0.001141, 8.218623, 8.221895], [0.001141, 10.27921, 10.282482], [2.050837, 8.215428, 10.27048], [2.050837, 10.267208, 8.2187], [4.108599, 0.002503, 0.005775], [4.102617, 2.052198, 2.05547], [6.158341, 0.002503, 2.058349], [6.158341, 2.055077, 0.005775], [4.099422, 0.002503, 4.104055], [4.104774, 2.053128, 6.162975], [6.158341, 0.002503, 6.162975], [6.158341, 2.053128, 4.109408], [4.099422, 0.002503, 8.221895], [4.102617, 2.052198, 10.27048], [6.158341, 0.002503, 10.267601], [6.158341, 2.053128, 8.216542], [4.099422, 4.100783, 0.005775], [4.104774, 6.159703, 2.0564], [6.158341, 4.106136, 2.0564], [6.158341, 6.159703, 0.005775], [4.104296, 4.105657, 4.108929], [4.104836, 6.159703, 6.162975], [6.158341, 4.106197, 6.162975], [6.158341, 6.159703, 4.109469], [4.104296, 4.105657, 8.217021], [4.104774, 6.159703, 10.26955], [6.158341, 4.106136, 10.26955], [6.158341, 6.159703, 8.216481], [4.099422, 8.218623, 0.005775], [4.102617, 10.267208, 2.05547], [6.158341, 8.21327, 2.0564], [6.158341, 10.264329, 0.005775], [4.104296, 8.213749, 4.108929], [4.104774, 10.266278, 6.162975], [6.158341, 8.213209, 6.162975], [6.158341, 10.266278, 4.109408], [4.104296, 8.213749, 8.217021], [4.102617, 10.267208, 10.27048], [6.158341, 8.21327, 10.26955], [6.158341, 10.266278, 8.216542], [8.208084, 0.002503, 0.005775], [8.214066, 2.052198, 2.05547], [10.277848, 0.002503, 2.043468], [10.277848, 2.040196, 0.005775], [8.217261, 0.002503, 4.104055], [8.211909, 2.053128, 6.162975], [10.262967, 0.002503, 6.162975], [10.265846, 2.052198, 4.107251], [8.217261, 0.002503, 8.221895], [8.214066, 2.052198, 10.27048], [10.277848, 0.002503, 10.282482], [10.265846, 2.052198, 8.2187], [8.217261, 4.100783, 0.005775], [8.211909, 6.159703, 2.0564], [10.265846, 4.103979, 2.05547], [10.262967, 6.159703, 0.005775], [8.212387, 4.105657, 4.108929], [8.211847, 6.159703, 6.162975], [10.264917, 4.106136, 6.162975], [10.264917, 6.159703, 4.109408], [8.212387, 4.105657, 8.217021], [8.211909, 6.159703, 10.26955], [10.265846, 4.103979, 10.27048], [10.264917, 6.159703, 8.216542], [8.217261, 8.218623, 0.005775], [8.214066, 10.267208, 2.05547], [10.265846, 8.215428, 2.05547], [10.277848, 10.27921, 0.005775], [8.212387, 8.213749, 4.108929], [8.211909, 10.266278, 6.162975], [10.264917, 8.21327, 6.162975], [10.265846, 10.267208, 4.107251], [8.212387, 8.213749, 8.217021], [8.214066, 10.267208, 10.27048], [10.265846, 8.215428, 10.27048], [10.265846, 10.267208, 8.2187]]}, "relaxed_by_dft_angstrom": {"symbols": ["Pd", "Ag", "Ag", "Ag", "Ag", "Ag", "Ag", "Ag", "Ag", "Ag", "Ag", "Ag", "Ag", "Ag", "Ag", "Ag", "Ag", "Ag", "Ag", "Ag", "Ag", "Ag", "Ag", "Ag", "Ag", "Ag", "Ag", "Ag", "Ag", "Ag", "Ag", "Ag", "Ag", "Ag", "Ag", "Ag", "Ag", "Ag", "Ag", "Ag", "Ag", "Ag", "Ag", "Ag", "Ag", "Ag", "Ag", "Ag", "Ag", "Ag", "Ag", "Ag", "Ag", "Ag", "Ag", "Ag", "Ag", "Ag", "Ag", "Ag", "Ag", "Ag", "Ag", "Ag", "Ag", "Ag", "Ag", "Ag", "Ag", "Ag", "Ag", "Ag", "Ag", "Ag", "Ag", "Ag", "Ag", "Ag", "Ag", "Ag", "Ag", "Ag", "Ag", "Ag", "Ag", "Ag", "Ag", "Ag", "Ag", "Ag", "Ag", "Ag", "Ag", "Ag", "Ag", "Ag", "Ag", "Ag", "Ag", "Ag", "Ag", "Ag", "Ag", "Ag", "Ag", "Ag", "Ag", "Ag"], "cell": [[12.3144, 0.0, 0.0], [0.0, 12.3144, 0.0], [0.0, 0.0, 12.3144]], "positions": [[0.001141, 0.002503, 0.005775], [0.001141, 2.040196, 2.043468], [2.038834, 0.002503, 2.043468], [2.038834, 2.040196, 0.005775], [0.001141, 0.002503, 4.113233], [0.001141, 2.055077, 6.162975], [2.053715, 0.002503, 6.162975], [2.050836, 2.052198, 4.107251], [0.001141, 0.002503, 8.212717], [0.001141, 2.040196, 10.282482], [2.038834, 0.002503, 10.282482], [2.050836, 2.052198, 8.2187], [0.001141, 4.109961, 0.005775], [0.001141, 6.159703, 2.058349], [2.050836, 4.103979, 2.05547], [2.053715, 6.159703, 0.005775], [0.001141, 4.100783, 4.104055], [0.001141, 6.159703, 6.162975], [2.051766, 4.106136, 6.162975], [2.051766, 6.159703, 4.109408], [0.001141, 4.100783, 8.221895], [0.001141, 6.159703, 10.267601], [2.050836, 4.103979, 10.27048], [2.051766, 6.159703, 8.216542], [0.001141, 8.209445, 0.005775], [0.001141, 10.27921, 2.043468], [2.050836, 8.215428, 2.05547], [2.038834, 10.27921, 0.005775], [0.001141, 8.218623, 4.104055], [0.001141, 10.264329, 6.162975], [2.051766, 8.21327, 6.162975], [2.050836, 10.267208, 4.107251], [0.001141, 8.218623, 8.221895], [0.001141, 10.27921, 10.282482], [2.050836, 8.215428, 10.27048], [2.050836, 10.267208, 8.2187], [4.108599, 0.002503, 0.005775], [4.102617, 2.052198, 2.05547], [6.158341, 0.002503, 2.058349], [6.158341, 2.055077, 0.005775], [4.099421, 0.002503, 4.104055], [4.104774, 2.053128, 6.162975], [6.158341, 0.002503, 6.162975], [6.158341, 2.053128, 4.109408], [4.099421, 0.002503, 8.221895], [4.102617, 2.052198, 10.27048], [6.158341, 0.002503, 10.267601], [6.158341, 2.053128, 8.216542], [4.099421, 4.100783, 0.005775], [4.104774, 6.159703, 2.0564], [6.158341, 4.106136, 2.0564], [6.158341, 6.159703, 0.005775], [4.104295, 4.105657, 4.108929], [4.104835, 6.159703, 6.162975], [6.158341, 4.106197, 6.162975], [6.158341, 6.159703, 4.109469], [4.104295, 4.105657, 8.217021], [4.104774, 6.159703, 10.26955], [6.158341, 4.106136, 10.26955], [6.158341, 6.159703, 8.216481], [4.099421, 8.218623, 0.005775], [4.102617, 10.267208, 2.05547], [6.158341, 8.21327, 2.0564], [6.158341, 10.264329, 0.005775], [4.104295, 8.213749, 4.108929], [4.104774, 10.266278, 6.162975], [6.158341, 8.213209, 6.162975], [6.158341, 10.266278, 4.109408], [4.104295, 8.213749, 8.217021], [4.102617, 10.267208, 10.27048], [6.158341, 8.21327, 10.26955], [6.158341, 10.266278, 8.216542], [8.208083, 0.002503, 0.005775], [8.214066, 2.052198, 2.05547], [10.277848, 0.002503, 2.043468], [10.277848, 2.040196, 0.005775], [8.217261, 0.002503, 4.104055], [8.211908, 2.053128, 6.162975], [10.262967, 0.002503, 6.162975], [10.265846, 2.052198, 4.107251], [8.217261, 0.002503, 8.221895], [8.214066, 2.052198, 10.27048], [10.277848, 0.002503, 10.282482], [10.265846, 2.052198, 8.2187], [8.217261, 4.100783, 0.005775], [8.211908, 6.159703, 2.0564], [10.265846, 4.103979, 2.05547], [10.262967, 6.159703, 0.005775], [8.212387, 4.105657, 4.108929], [8.211847, 6.159703, 6.162975], [10.264916, 4.106136, 6.162975], [10.264916, 6.159703, 4.109408], [8.212387, 4.105657, 8.217021], [8.211908, 6.159703, 10.26955], [10.265846, 4.103979, 10.27048], [10.264916, 6.159703, 8.216542], [8.217261, 8.218623, 0.005775], [8.214066, 10.267208, 2.05547], [10.265846, 8.215428, 2.05547], [10.277848, 10.27921, 0.005775], [8.212387, 8.213749, 4.108929], [8.211908, 10.266278, 6.162975], [10.264916, 8.21327, 6.162975], [10.265846, 10.267208, 4.107251], [8.212387, 8.213749, 8.217021], [8.214066, 10.267208, 10.27048], [10.265846, 8.215428, 10.27048], [10.265846, 10.267208, 8.2187]]}}, {"cell": "clean Σ5(210) tilt boundary", "dft_version": "0.2.0", "k_mesh": [4, 4, 2], "energy_eV": -669141.2362920506, "stress_GPa": [[1.3057, 0.0132, -0.051], [0.0132, 1.2014, -0.0034], [-0.051, -0.0034, -0.1308]], "total_site_moment_bohr_magnetons": 0.0, "start_made_by": "relaxation in the learned potential PET-OMat", "start_angstrom": {"symbols": ["Ag", "Ag", "Ag", "Ag", "Ag", "Ag", "Ag", "Ag", "Ag", "Ag", "Ag", "Ag", "Ag", "Ag", "Ag", "Ag", "Ag", "Ag", "Ag", "Ag", "Ag", "Ag", "Ag", "Ag", "Ag", "Ag", "Ag", "Ag", "Ag", "Ag", "Ag", "Ag", "Ag", "Ag", "Ag", "Ag", "Ag", "Ag", "Ag", "Ag", "Ag", "Ag", "Ag", "Ag", "Ag", "Ag", "Ag", "Ag", "Ag", "Ag", "Ag", "Ag", "Ag", "Ag", "Ag", "Ag", "Ag", "Ag", "Ag", "Ag", "Ag", "Ag", "Ag", "Ag", "Ag", "Ag", "Ag", "Ag", "Ag", "Ag", "Ag", "Ag", "Ag", "Ag", "Ag", "Ag", "Ag", "Ag", "Ag", "Ag", "Ag", "Ag", "Ag", "Ag", "Ag", "Ag", "Ag", "Ag"], "cell": [[8.2096, 0.0, 0.0], [0.0, 9.178612, 0.0], [-2.086607, -0.99435, 21.018016]], "positions": [[4.089024, 8.256293, 16.627989], [6.142003, 0.903099, 17.234686], [4.088238, 2.681106, 18.264628], [4.086568, -0.025591, 19.234458], [6.138613, 1.785437, 20.091038], [6.138216, -0.969937, 21.029287], [2.067226, 1.858345, 0.949521], [4.119271, 3.669373, 1.806101], [4.117601, 0.962676, 2.775931], [2.063837, 2.740683, 3.805873], [2.064415, -0.023205, 4.41257], [4.09485, 1.889257, 15.314004], [6.152598, 3.696164, 14.006377], [2.047159, 0.931087, 13.394127], [4.10083, 2.707846, 12.372194], [4.102263, 0.012988, 11.399989], [2.05052, 1.821891, 10.520279], [4.103576, 3.630794, 9.64057], [4.10501, 0.935936, 8.668365], [6.158681, 2.712695, 7.646432], [2.053241, -0.052382, 7.034182], [4.11099, 1.754525, 5.726555], [6.141424, 3.666987, 16.627989], [-0.015197, 5.492405, 17.234686], [6.140638, 7.270412, 18.264628], [6.138968, 4.563715, 19.234458], [-0.018587, 6.374743, 20.091038], [-0.018984, 3.619369, 21.029287], [4.119626, 6.447651, 0.949521], [6.171671, 8.258678, 1.806101], [6.170001, 5.551982, 2.775931], [4.116237, 7.329989, 3.805873], [4.116815, 4.566101, 4.41257], [6.14725, 6.478562, 15.314004], [-0.004602, 8.28547, 14.006377], [4.099559, 5.520393, 13.394127], [6.15323, 7.297152, 12.372194], [6.154663, 4.602294, 11.399989], [4.10292, 6.411197, 10.520279], [6.155976, 8.2201, 9.64057], [6.15741, 5.525242, 8.668365], [0.001481, 7.302001, 7.646432], [4.105641, 4.536924, 7.034182], [6.16339, 6.343831, 5.726555], [-0.015776, 8.256293, 16.627989], [2.037203, 0.903099, 17.234686], [-0.016562, 2.681106, 18.264628], [-0.018232, -0.025591, 19.234458], [2.033813, 1.785437, 20.091038], [2.033416, -0.969937, 21.029287], [6.172026, 1.858345, 0.949521], [0.014471, 3.669373, 1.806101], [0.012801, 0.962676, 2.775931], [6.168637, 2.740683, 3.805873], [6.169215, -0.023205, 4.41257], [-0.00995, 1.889257, 15.314004], [2.047798, 3.696164, 14.006377], [6.151959, 0.931087, 13.394127], [-0.00397, 2.707846, 12.372194], [-0.002537, 0.012988, 11.399989], [6.15532, 1.821891, 10.520279], [-0.001224, 3.630794, 9.64057], [0.00021, 0.935936, 8.668365], [2.053881, 2.712695, 7.646432], [6.158041, -0.052382, 7.034182], [0.00619, 1.754525, 5.726555], [2.036624, 3.666987, 16.627989], [4.089603, 5.492405, 17.234686], [2.035838, 7.270412, 18.264628], [2.034168, 4.563715, 19.234458], [4.086213, 6.374743, 20.091038], [4.085816, 3.619369, 21.029287], [0.014826, 6.447651, 0.949521], [2.066871, 8.258678, 1.806101], [2.065201, 5.551982, 2.775931], [0.011437, 7.329989, 3.805873], [0.012015, 4.566101, 4.41257], [2.04245, 6.478562, 15.314004], [4.100198, 8.28547, 14.006377], [-0.005241, 5.520393, 13.394127], [2.04843, 7.297152, 12.372194], [2.049863, 4.602294, 11.399989], [-0.00188, 6.411197, 10.520279], [2.051176, 8.2201, 9.64057], [2.05261, 5.525242, 8.668365], [4.106281, 7.302001, 7.646432], [0.000841, 4.536924, 7.034182], [2.05859, 6.343831, 5.726555]]}, "relaxed_by_dft_angstrom": {"symbols": ["Ag", "Ag", "Ag", "Ag", "Ag", "Ag", "Ag", "Ag", "Ag", "Ag", "Ag", "Ag", "Ag", "Ag", "Ag", "Ag", "Ag", "Ag", "Ag", "Ag", "Ag", "Ag", "Ag", "Ag", "Ag", "Ag", "Ag", "Ag", "Ag", "Ag", "Ag", "Ag", "Ag", "Ag", "Ag", "Ag", "Ag", "Ag", "Ag", "Ag", "Ag", "Ag", "Ag", "Ag", "Ag", "Ag", "Ag", "Ag", "Ag", "Ag", "Ag", "Ag", "Ag", "Ag", "Ag", "Ag", "Ag", "Ag", "Ag", "Ag", "Ag", "Ag", "Ag", "Ag", "Ag", "Ag", "Ag", "Ag", "Ag", "Ag", "Ag", "Ag", "Ag", "Ag", "Ag", "Ag", "Ag", "Ag", "Ag", "Ag", "Ag", "Ag", "Ag", "Ag", "Ag", "Ag", "Ag", "Ag"], "cell": [[8.2096, 0.0, 0.0], [0.0, 9.178612, 0.0], [-2.086607, -0.99435, 21.018016]], "positions": [[4.089024, 8.256293, 16.627989], [6.142003, 0.903099, 17.234686], [4.088238, 2.681106, 18.264628], [4.086568, -0.025591, 19.234458], [6.138613, 1.785437, 20.091038], [6.138216, -0.969937, 21.029287], [2.067226, 1.858345, 0.949521], [4.119271, 3.669373, 1.806101], [4.117601, 0.962676, 2.775931], [2.063837, 2.740683, 3.805873], [2.064415, -0.023205, 4.41257], [4.09485, 1.889257, 15.314004], [6.152598, 3.696164, 14.006377], [2.047159, 0.931087, 13.394127], [4.10083, 2.707846, 12.372194], [4.102263, 0.012988, 11.399989], [2.05052, 1.821891, 10.520279], [4.103576, 3.630794, 9.64057], [4.10501, 0.935936, 8.668365], [6.158681, 2.712695, 7.646432], [2.053241, -0.052382, 7.034182], [4.11099, 1.754525, 5.726555], [6.141424, 3.666987, 16.627989], [-0.015197, 5.492405, 17.234686], [6.140638, 7.270412, 18.264628], [6.138968, 4.563715, 19.234458], [-0.018587, 6.374743, 20.091038], [-0.018984, 3.619369, 21.029287], [4.119626, 6.447651, 0.949521], [6.171671, 8.258679, 1.806101], [6.170001, 5.551982, 2.775931], [4.116237, 7.329989, 3.805873], [4.116815, 4.566101, 4.41257], [6.14725, 6.478563, 15.314004], [-0.004602, 8.28547, 14.006377], [4.099559, 5.520393, 13.394127], [6.15323, 7.297152, 12.372194], [6.154663, 4.602294, 11.399989], [4.10292, 6.411197, 10.520279], [6.155976, 8.2201, 9.64057], [6.15741, 5.525242, 8.668365], [0.001481, 7.302001, 7.646432], [4.105641, 4.536924, 7.034182], [6.16339, 6.343831, 5.726555], [-0.015776, 8.256293, 16.627989], [2.037203, 0.903099, 17.234686], [-0.016562, 2.681106, 18.264628], [-0.018232, -0.025591, 19.234458], [2.033813, 1.785437, 20.091038], [2.033416, -0.969937, 21.029287], [6.172026, 1.858345, 0.949521], [0.014471, 3.669373, 1.806101], [0.012801, 0.962676, 2.775931], [6.168637, 2.740683, 3.805873], [6.169215, -0.023205, 4.41257], [-0.00995, 1.889257, 15.314004], [2.047798, 3.696164, 14.006377], [6.151959, 0.931087, 13.394127], [-0.00397, 2.707846, 12.372194], [-0.002537, 0.012988, 11.399989], [6.15532, 1.821891, 10.520279], [-0.001224, 3.630794, 9.64057], [0.00021, 0.935936, 8.668365], [2.053881, 2.712695, 7.646432], [6.158041, -0.052382, 7.034182], [0.00619, 1.754525, 5.726555], [2.036624, 3.666987, 16.627989], [4.089603, 5.492405, 17.234686], [2.035838, 7.270412, 18.264628], [2.034168, 4.563715, 19.234458], [4.086213, 6.374743, 20.091038], [4.085816, 3.619369, 21.029287], [0.014826, 6.447651, 0.949521], [2.066871, 8.258679, 1.806101], [2.065201, 5.551982, 2.775931], [0.011437, 7.329989, 3.805873], [0.012015, 4.566101, 4.41257], [2.04245, 6.478563, 15.314004], [4.100198, 8.28547, 14.006377], [-0.005241, 5.520393, 13.394127], [2.04843, 7.297152, 12.372194], [2.049863, 4.602294, 11.399989], [-0.00188, 6.411197, 10.520279], [2.051176, 8.2201, 9.64057], [2.05261, 5.525242, 8.668365], [4.106281, 7.302001, 7.646432], [0.000841, 4.536924, 7.034182], [2.05859, 6.343831, 5.726555]]}}, {"cell": "Σ5(210) tilt boundary with one Pd", "site": "in place of one Ag, 0.0 Å from site 5, with like sites only 2.87 Å apart, 12 neighbours at 2.74–2.96 Å and the next at 4.05", "energy_from_the_grain_eV": -0.004, "k_mesh": [4, 4, 2], "energy_eV": -668523.3589912476, "stress_GPa": [[1.4576, 0.012, -0.0474], [0.012, 1.4237, 0.0275], [-0.0474, 0.0275, 0.0414]], "total_site_moment_bohr_magnetons": 0.0, "start_made_by": "relaxation in the learned potential PET-OMat", "start_angstrom": {"symbols": ["Ag", "Ag", "Ag", "Ag", "Ag", "Ag", "Ag", "Ag", "Ag", "Ag", "Ag", "Ag", "Ag", "Ag", "Ag", "Ag", "Ag", "Pd", "Ag", "Ag", "Ag", "Ag", "Ag", "Ag", "Ag", "Ag", "Ag", "Ag", "Ag", "Ag", "Ag", "Ag", "Ag", "Ag", "Ag", "Ag", "Ag", "Ag", "Ag", "Ag", "Ag", "Ag", "Ag", "Ag", "Ag", "Ag", "Ag", "Ag", "Ag", "Ag", "Ag", "Ag", "Ag", "Ag", "Ag", "Ag", "Ag", "Ag", "Ag", "Ag", "Ag", "Ag", "Ag", "Ag", "Ag", "Ag", "Ag", "Ag", "Ag", "Ag", "Ag", "Ag", "Ag", "Ag", "Ag", "Ag", "Ag", "Ag", "Ag", "Ag", "Ag", "Ag", "Ag", "Ag", "Ag", "Ag", "Ag", "Ag"], "cell": [[8.2096, 0.0, 0.0], [0.0, 9.178612, 0.0], [-2.086607, -0.99435, 21.018016]], "positions": [[4.086607, 8.257452, 16.634088], [6.139931, 0.906141, 17.239266], [4.08682, 2.685749, 18.266457], [4.086225, -0.018069, 19.239739], [6.137943, 1.794099, 20.098468], [6.137228, -0.960941, 21.036462], [2.066087, 1.868435, 0.956525], [4.118178, 3.681282, 1.81719], [4.116983, 0.974434, 2.786561], [2.063412, 2.754297, 3.816285], [2.061457, -0.008131, 4.423516], [4.09563, 1.885497, 15.306738], [6.156736, 3.688325, 14.002298], [2.051124, 0.921648, 13.389115], [4.102985, 2.703182, 12.360397], [4.104021, -0.00881, 11.404297], [2.071695, 1.827551, 10.518167], [4.105023, 3.634054, 9.639632], [4.105313, 0.949966, 8.680566], [6.143735, 2.722647, 7.690945], [2.049871, -0.041799, 7.044898], [4.11134, 1.766036, 5.736184], [6.138455, 3.669027, 16.625798], [-0.017278, 5.494817, 17.243056], [6.140636, 7.276052, 18.26843], [6.138213, 4.569881, 19.236184], [-0.018946, 6.383137, 20.0984], [-0.019797, 3.628052, 21.03491], [4.118833, 6.456807, 0.955679], [6.170246, 8.269805, 1.815456], [6.169853, 5.563254, 2.783921], [4.116048, 7.344683, 3.815575], [4.116628, 4.584712, 4.427851], [6.152096, 6.468092, 15.312733], [-0.002511, 8.272906, 14.001489], [4.10165, 5.510841, 13.4003], [6.151298, 7.284245, 12.372139], [6.132737, 4.5834, 11.391099], [4.1046, 6.389029, 10.514432], [6.154573, 8.215701, 9.644734], [6.145815, 5.50996, 8.680246], [0.001667, 7.295298, 7.673988], [4.104823, 4.535227, 7.051813], [6.163914, 6.355715, 5.740226], [-0.0174, 8.258464, 16.625984], [2.035211, 0.906646, 17.238105], [-0.018009, 2.686098, 18.266332], [-0.019267, -0.018931, 19.23694], [2.032975, 1.793638, 20.097294], [2.032366, -0.960318, 21.037026], [6.17044, 1.868024, 0.957981], [0.013567, 3.681544, 1.816518], [0.012353, 0.976324, 2.786362], [6.168168, 2.754534, 3.816368], [6.17133, -0.008088, 4.423647], [-0.01001, 1.883242, 15.309567], [2.048473, 3.688238, 14.002868], [6.1517, 0.921778, 13.388945], [-0.001911, 2.697068, 12.368548], [-0.000838, 0.012763, 11.396158], [6.13682, 1.827467, 10.518575], [-0.000171, 3.629045, 9.653238], [0.000771, 0.941114, 8.680441], [2.068529, 2.722219, 7.690289], [6.161394, -0.041515, 7.045449], [0.0065, 1.779638, 5.755501], [2.034703, 3.669128, 16.626451], [4.086963, 5.495785, 17.240787], [2.032937, 7.276645, 18.269508], [2.0333, 4.569722, 19.235835], [4.085502, 6.382908, 20.096747], [4.084352, 3.628016, 21.034194], [0.013659, 6.456841, 0.954663], [2.065895, 8.269913, 1.815571], [2.065336, 5.563718, 2.784314], [0.011077, 7.342394, 3.811382], [0.011652, 4.581801, 4.42448], [2.036884, 6.466852, 15.312638], [4.101825, 8.274636, 14.013239], [-0.003564, 5.506487, 13.366373], [2.054269, 7.284177, 12.371657], [2.074936, 4.583417, 11.390576], [-0.000363, 6.399499, 10.526094], [2.055036, 8.215229, 9.644458], [2.064756, 5.510237, 8.680115], [4.105877, 7.312597, 7.655207], [0.00047, 4.534055, 7.047425], [2.05785, 6.354551, 5.739743]]}, "relaxed_by_dft_angstrom": {"symbols": ["Ag", "Ag", "Ag", "Ag", "Ag", "Ag", "Ag", "Ag", "Ag", "Ag", "Ag", "Ag", "Ag", "Ag", "Ag", "Ag", "Ag", "Pd", "Ag", "Ag", "Ag", "Ag", "Ag", "Ag", "Ag", "Ag", "Ag", "Ag", "Ag", "Ag", "Ag", "Ag", "Ag", "Ag", "Ag", "Ag", "Ag", "Ag", "Ag", "Ag", "Ag", "Ag", "Ag", "Ag", "Ag", "Ag", "Ag", "Ag", "Ag", "Ag", "Ag", "Ag", "Ag", "Ag", "Ag", "Ag", "Ag", "Ag", "Ag", "Ag", "Ag", "Ag", "Ag", "Ag", "Ag", "Ag", "Ag", "Ag", "Ag", "Ag", "Ag", "Ag", "Ag", "Ag", "Ag", "Ag", "Ag", "Ag", "Ag", "Ag", "Ag", "Ag", "Ag", "Ag", "Ag", "Ag", "Ag", "Ag"], "cell": [[8.2096, 0.0, 0.0], [0.0, 9.178612, 0.0], [-2.086607, -0.99435, 21.018016]], "positions": [[4.086607, 8.257452, 16.634088], [6.139931, 0.906141, 17.239266], [4.08682, 2.685749, 18.266457], [4.086225, -0.018069, 19.239739], [6.137943, 1.794099, 20.098468], [6.137228, -0.960941, 21.036462], [2.066087, 1.868435, 0.956525], [4.118178, 3.681282, 1.81719], [4.116983, 0.974434, 2.786561], [2.063412, 2.754297, 3.816285], [2.061457, -0.008131, 4.423516], [4.09563, 1.885497, 15.306738], [6.156736, 3.688325, 14.002298], [2.051124, 0.921648, 13.389115], [4.102985, 2.703182, 12.360397], [4.104021, -0.00881, 11.404297], [2.071695, 1.827551, 10.518167], [4.105023, 3.634054, 9.639632], [4.105313, 0.949966, 8.680566], [6.143735, 2.722647, 7.690945], [2.049871, -0.041799, 7.044898], [4.11134, 1.766036, 5.736184], [6.138455, 3.669027, 16.625798], [-0.017278, 5.494817, 17.243056], [6.140636, 7.276052, 18.26843], [6.138213, 4.569881, 19.236184], [-0.018946, 6.383137, 20.0984], [-0.019797, 3.628052, 21.03491], [4.118833, 6.456807, 0.955679], [6.170246, 8.269805, 1.815456], [6.169853, 5.563254, 2.783921], [4.116048, 7.344683, 3.815575], [4.116628, 4.584712, 4.427851], [6.152096, 6.468092, 15.312733], [-0.002511, 8.272906, 14.001489], [4.10165, 5.510841, 13.4003], [6.151298, 7.284245, 12.372139], [6.132737, 4.5834, 11.391099], [4.1046, 6.389029, 10.514432], [6.154573, 8.215701, 9.644734], [6.145815, 5.50996, 8.680246], [0.001667, 7.295298, 7.673988], [4.104823, 4.535227, 7.051813], [6.163914, 6.355715, 5.740226], [-0.0174, 8.258464, 16.625984], [2.035211, 0.906646, 17.238105], [-0.018009, 2.686098, 18.266332], [-0.019267, -0.018931, 19.23694], [2.032975, 1.793638, 20.097294], [2.032366, -0.960318, 21.037026], [6.17044, 1.868024, 0.957981], [0.013567, 3.681544, 1.816518], [0.012353, 0.976324, 2.786362], [6.168168, 2.754534, 3.816368], [6.17133, -0.008088, 4.423647], [-0.01001, 1.883242, 15.309567], [2.048473, 3.688238, 14.002868], [6.1517, 0.921778, 13.388945], [-0.001911, 2.697068, 12.368548], [-0.000838, 0.012763, 11.396158], [6.13682, 1.827467, 10.518575], [-0.000171, 3.629045, 9.653238], [0.000771, 0.941114, 8.680441], [2.068529, 2.722219, 7.690289], [6.161394, -0.041515, 7.045449], [0.0065, 1.779638, 5.755501], [2.034703, 3.669128, 16.626451], [4.086963, 5.495785, 17.240787], [2.032937, 7.276645, 18.269508], [2.0333, 4.569722, 19.235835], [4.085502, 6.382908, 20.096747], [4.084352, 3.628016, 21.034194], [0.013659, 6.456841, 0.954663], [2.065895, 8.269913, 1.815571], [2.065336, 5.563718, 2.784314], [0.011077, 7.342394, 3.811382], [0.011652, 4.581801, 4.42448], [2.036884, 6.466852, 15.312638], [4.101825, 8.274636, 14.013239], [-0.003564, 5.506487, 13.366373], [2.054269, 7.284177, 12.371657], [2.074936, 4.583417, 11.390576], [-0.000363, 6.399499, 10.526094], [2.055036, 8.215229, 9.644458], [2.064756, 5.510237, 8.680115], [4.105877, 7.312597, 7.655207], [0.00047, 4.534055, 7.047425], [2.05785, 6.354551, 5.739743]]}}, {"cell": "Σ5(210) tilt boundary with one Pd", "site": "in place of one Ag, 0.0 Å from site 4, 12 neighbours at 2.77–3.03 Å and the next at 4.00", "energy_from_the_grain_eV": 0.045, "k_mesh": [4, 4, 2], "energy_eV": -668523.3103516488, "stress_GPa": [[1.4436, 0.0117, -0.0472], [0.0117, 1.4119, -0.0059], [-0.0472, -0.0059, 0.0435]], "total_site_moment_bohr_magnetons": 0.0, "start_made_by": "relaxation in the learned potential PET-OMat", "start_angstrom": {"symbols": ["Ag", "Ag", "Ag", "Ag", "Ag", "Ag", "Ag", "Ag", "Ag", "Ag", "Ag", "Ag", "Ag", "Ag", "Ag", "Ag", "Ag", "Ag", "Ag", "Ag", "Ag", "Ag", "Ag", "Ag", "Ag", "Ag", "Ag", "Ag", "Ag", "Ag", "Ag", "Ag", "Ag", "Ag", "Ag", "Ag", "Pd", "Ag", "Ag", "Ag", "Ag", "Ag", "Ag", "Ag", "Ag", "Ag", "Ag", "Ag", "Ag", "Ag", "Ag", "Ag", "Ag", "Ag", "Ag", "Ag", "Ag", "Ag", "Ag", "Ag", "Ag", "Ag", "Ag", "Ag", "Ag", "Ag", "Ag", "Ag", "Ag", "Ag", "Ag", "Ag", "Ag", "Ag", "Ag", "Ag", "Ag", "Ag", "Ag", "Ag", "Ag", "Ag", "Ag", "Ag", "Ag", "Ag", "Ag", "Ag"], "cell": [[8.2096, 0.0, 0.0], [0.0, 9.178612, 0.0], [-2.086607, -0.99435, 21.018016]], "positions": [[4.083134, 8.262165, 16.622269], [6.139627, 0.906419, 17.24336], [4.086482, 2.687375, 18.266689], [4.085819, -0.021784, 19.232963], [6.137671, 1.790763, 20.096259], [6.136865, -0.966587, 21.030983], [2.065893, 1.861011, 0.953171], [4.118679, 3.671992, 1.812319], [4.117457, 0.964289, 2.783263], [2.062974, 2.741669, 3.81146], [2.064135, -0.021325, 4.423955], [4.100659, 1.885723, 15.315022], [6.153511, 3.662566, 14.008724], [2.047447, 0.916083, 13.423219], [4.096193, 2.699555, 12.379388], [4.117642, 0.005128, 11.409566], [2.051586, 1.816084, 10.540196], [4.105076, 3.639615, 9.652509], [4.105425, 0.944049, 8.682148], [6.158432, 2.722376, 7.65662], [2.053141, -0.047844, 7.048324], [4.110451, 1.75663, 5.737715], [6.139289, 3.673864, 16.630471], [-0.019351, 5.499248, 17.23424], [6.139564, 7.274299, 18.257422], [6.138785, 4.570072, 19.238089], [-0.019367, 6.381054, 20.094117], [-0.019968, 3.623601, 21.03476], [4.118798, 6.451094, 0.954529], [6.170413, 8.262517, 1.814489], [6.170049, 5.554071, 2.783481], [4.116395, 7.331684, 3.813314], [4.116649, 4.567059, 4.421753], [6.147458, 6.481198, 15.281949], [-0.028414, 8.262665, 14.000739], [4.127613, 5.522203, 13.370396], [6.155283, 7.307972, 12.364717], [6.155559, 4.622186, 11.417471], [4.11665, 6.422886, 10.542078], [6.157616, 8.22454, 9.663237], [6.157672, 5.529297, 8.674074], [0.001232, 7.307153, 7.663644], [4.098728, 4.545436, 7.04532], [6.163144, 6.34822, 5.738397], [-0.013311, 8.263799, 16.623034], [2.035954, 0.910701, 17.233848], [-0.01741, 2.686965, 18.266933], [-0.018613, -0.021758, 19.234266], [2.033462, 1.789744, 20.093785], [2.032886, -0.966298, 21.032563], [6.170777, 1.860304, 0.953538], [0.013132, 3.672461, 1.813789], [0.011837, 0.963782, 2.783142], [6.168631, 2.741603, 3.813908], [6.168425, -0.020863, 4.426814], [-0.015502, 1.885769, 15.315193], [2.051358, 3.711036, 14.006547], [6.154672, 0.90599, 13.372726], [0.004422, 2.701621, 12.379834], [-0.014904, 0.006095, 11.410586], [6.156703, 1.839265, 10.529209], [-0.000151, 3.640388, 9.653741], [0.000659, 0.945185, 8.681547], [2.054246, 2.718118, 7.661713], [6.158315, -0.048066, 7.052665], [0.007283, 1.757756, 5.737595], [2.034237, 3.673477, 16.62863], [4.089468, 5.499028, 17.236093], [2.034456, 7.273877, 18.263315], [2.032968, 4.569062, 19.236901], [4.086148, 6.380364, 20.094074], [4.084705, 3.623751, 21.033897], [0.013737, 6.451531, 0.954818], [2.06573, 8.262443, 1.813421], [2.065065, 5.55486, 2.783524], [0.010535, 7.33217, 3.812975], [0.011634, 4.567977, 4.422124], [2.042502, 6.470262, 15.302876], [4.127384, 8.264821, 14.000033], [-0.029912, 5.520814, 13.372205], [2.049796, 7.29862, 12.386711], [2.051844, 4.608794, 11.404718], [-0.012748, 6.422562, 10.543694], [2.051347, 8.226097, 9.657697], [2.052604, 5.53787, 8.690291], [4.106269, 7.307785, 7.663412], [0.007053, 4.544243, 7.045365], [2.058449, 6.349014, 5.737296]]}, "relaxed_by_dft_angstrom": {"symbols": ["Ag", "Ag", "Ag", "Ag", "Ag", "Ag", "Ag", "Ag", "Ag", "Ag", "Ag", "Ag", "Ag", "Ag", "Ag", "Ag", "Ag", "Ag", "Ag", "Ag", "Ag", "Ag", "Ag", "Ag", "Ag", "Ag", "Ag", "Ag", "Ag", "Ag", "Ag", "Ag", "Ag", "Ag", "Ag", "Ag", "Pd", "Ag", "Ag", "Ag", "Ag", "Ag", "Ag", "Ag", "Ag", "Ag", "Ag", "Ag", "Ag", "Ag", "Ag", "Ag", "Ag", "Ag", "Ag", "Ag", "Ag", "Ag", "Ag", "Ag", "Ag", "Ag", "Ag", "Ag", "Ag", "Ag", "Ag", "Ag", "Ag", "Ag", "Ag", "Ag", "Ag", "Ag", "Ag", "Ag", "Ag", "Ag", "Ag", "Ag", "Ag", "Ag", "Ag", "Ag", "Ag", "Ag", "Ag", "Ag"], "cell": [[8.2096, 0.0, 0.0], [0.0, 9.178612, 0.0], [-2.086607, -0.99435, 21.018016]], "positions": [[4.083134, 8.262165, 16.622269], [6.139627, 0.906419, 17.24336], [4.086482, 2.687375, 18.266689], [4.085819, -0.021784, 19.232963], [6.137671, 1.790763, 20.096259], [6.136865, -0.966587, 21.030983], [2.065893, 1.861011, 0.953171], [4.118679, 3.671992, 1.812319], [4.117457, 0.964289, 2.783263], [2.062974, 2.741669, 3.81146], [2.064135, -0.021325, 4.423955], [4.100659, 1.885723, 15.315022], [6.153511, 3.662566, 14.008724], [2.047447, 0.916083, 13.423219], [4.096193, 2.699555, 12.379388], [4.117642, 0.005128, 11.409566], [2.051586, 1.816084, 10.540196], [4.105076, 3.639615, 9.652509], [4.105425, 0.944049, 8.682148], [6.158432, 2.722376, 7.65662], [2.053141, -0.047844, 7.048324], [4.110451, 1.75663, 5.737715], [6.139289, 3.673864, 16.630471], [-0.019351, 5.499248, 17.23424], [6.139564, 7.274299, 18.257422], [6.138785, 4.570072, 19.238089], [-0.019367, 6.381054, 20.094117], [-0.019968, 3.623601, 21.03476], [4.118798, 6.451094, 0.954529], [6.170413, 8.262517, 1.814489], [6.170049, 5.554071, 2.783481], [4.116395, 7.331684, 3.813314], [4.116649, 4.567059, 4.421753], [6.147458, 6.481198, 15.281949], [-0.028414, 8.262665, 14.000739], [4.127613, 5.522203, 13.370396], [6.155283, 7.307972, 12.364717], [6.155559, 4.622186, 11.417471], [4.11665, 6.422886, 10.542078], [6.157616, 8.22454, 9.663237], [6.157672, 5.529297, 8.674074], [0.001232, 7.307153, 7.663644], [4.098728, 4.545436, 7.04532], [6.163144, 6.34822, 5.738397], [-0.013311, 8.263799, 16.623034], [2.035954, 0.910701, 17.233848], [-0.01741, 2.686965, 18.266933], [-0.018613, -0.021758, 19.234266], [2.033462, 1.789744, 20.093785], [2.032886, -0.966298, 21.032563], [6.170777, 1.860304, 0.953538], [0.013132, 3.672461, 1.813789], [0.011837, 0.963782, 2.783142], [6.168631, 2.741603, 3.813908], [6.168425, -0.020863, 4.426814], [-0.015502, 1.885769, 15.315193], [2.051358, 3.711036, 14.006547], [6.154672, 0.90599, 13.372726], [0.004422, 2.701621, 12.379834], [-0.014904, 0.006095, 11.410586], [6.156703, 1.839265, 10.529209], [-0.000151, 3.640388, 9.653741], [0.000659, 0.945185, 8.681547], [2.054246, 2.718118, 7.661713], [6.158315, -0.048066, 7.052665], [0.007283, 1.757756, 5.737595], [2.034237, 3.673477, 16.62863], [4.089468, 5.499028, 17.236093], [2.034456, 7.273877, 18.263315], [2.032968, 4.569062, 19.236901], [4.086148, 6.380364, 20.094074], [4.084705, 3.623751, 21.033897], [0.013737, 6.451531, 0.954818], [2.06573, 8.262443, 1.813421], [2.065065, 5.55486, 2.783524], [0.010535, 7.33217, 3.812975], [0.011634, 4.567977, 4.422124], [2.042502, 6.470262, 15.302876], [4.127384, 8.264821, 14.000033], [-0.029912, 5.520814, 13.372205], [2.049796, 7.29862, 12.386711], [2.051844, 4.608794, 11.404718], [-0.012748, 6.422562, 10.543694], [2.051347, 8.226097, 9.657697], [2.052604, 5.53787, 8.690291], [4.106269, 7.307785, 7.663412], [0.007053, 4.544243, 7.045365], [2.058449, 6.349014, 5.737296]]}}, {"cell": "Σ5(210) tilt boundary with one Pd", "site": "in place of one Ag, 0.0 Å from site 1, with like sites only 2.62 Å apart, 10 neighbours at 2.60–3.09 Å and the next at 3.90", "energy_from_the_grain_eV": 0.102, "k_mesh": [4, 4, 2], "energy_eV": -668523.2531832329, "stress_GPa": [[1.4117, 0.0134, -0.0483], [0.0134, 1.4152, 0.0297], [-0.0483, 0.0297, 0.0785]], "total_site_moment_bohr_magnetons": 0.0, "start_made_by": "relaxation in the learned potential PET-OMat", "start_angstrom": {"symbols": ["Ag", "Ag", "Ag", "Ag", "Ag", "Ag", "Ag", "Ag", "Ag", "Ag", "Ag", "Ag", "Ag", "Ag", "Ag", "Ag", "Ag", "Ag", "Ag", "Ag", "Ag", "Ag", "Ag", "Ag", "Ag", "Ag", "Ag", "Ag", "Ag", "Ag", "Ag", "Ag", "Ag", "Ag", "Ag", "Ag", "Ag", "Ag", "Ag", "Ag", "Ag", "Ag", "Ag", "Ag", "Pd", "Ag", "Ag", "Ag", "Ag", "Ag", "Ag", "Ag", "Ag", "Ag", "Ag", "Ag", "Ag", "Ag", "Ag", "Ag", "Ag", "Ag", "Ag", "Ag", "Ag", "Ag", "Ag", "Ag", "Ag", "Ag", "Ag", "Ag", "Ag", "Ag", "Ag", "Ag", "Ag", "Ag", "Ag", "Ag", "Ag", "Ag", "Ag", "Ag", "Ag", "Ag", "Ag", "Ag"], "cell": [[8.2096, 0.0, 0.0], [0.0, 9.178612, 0.0], [-2.086607, -0.99435, 21.018016]], "positions": [[4.086705, 8.253625, 16.633048], [6.165964, 0.871961, 17.226456], [4.087864, 2.663056, 18.252403], [4.087128, -0.024904, 19.234086], [6.13797, 1.788669, 20.087675], [6.138737, -0.969623, 21.026935], [2.066606, 1.860867, 0.942375], [4.119548, 3.671674, 1.804997], [4.117222, 0.963054, 2.775519], [2.063761, 2.740426, 3.803647], [2.064946, -0.022371, 4.418315], [4.09525, 1.88544, 15.324173], [6.159202, 3.708449, 14.016282], [2.047866, 0.941015, 13.403617], [4.101518, 2.719351, 12.386917], [4.103035, 0.022546, 11.410059], [2.048719, 1.829911, 10.53258], [4.103647, 3.637169, 9.650367], [4.1046, 0.940503, 8.678876], [6.159149, 2.715802, 7.656454], [2.052142, -0.049755, 7.042394], [4.111397, 1.755279, 5.731951], [6.146762, 3.648526, 16.634295], [-0.016391, 5.498928, 17.236214], [6.149632, 7.274807, 18.254371], [6.1368, 4.567008, 19.231273], [-0.018164, 6.378907, 20.089102], [-0.019257, 3.624962, 21.02932], [4.120868, 6.450979, 0.945634], [6.171369, 8.260357, 1.804828], [6.171112, 5.55323, 2.774367], [4.116756, 7.329936, 3.806505], [4.118723, 4.566022, 4.415453], [6.174883, 6.517869, 15.333674], [-0.004786, 8.30447, 14.053788], [4.100654, 5.534396, 13.430598], [6.160439, 7.308272, 12.390849], [6.152573, 4.613013, 11.412207], [4.103679, 6.420466, 10.541814], [6.156976, 8.226464, 9.653002], [6.154693, 5.5291, 8.678403], [0.000943, 7.304497, 7.658916], [4.103692, 4.538786, 7.039856], [6.162552, 6.346216, 5.732864], [-0.015048, 8.233093, 16.652981], [2.011296, 0.873016, 17.227875], [-0.017398, 2.682985, 18.271287], [-0.018288, -0.027582, 19.22815], [2.03471, 1.788183, 20.086855], [2.032884, -0.969041, 21.028024], [6.171691, 1.859355, 0.946533], [0.014031, 3.672044, 1.806011], [0.013732, 0.962447, 2.775516], [6.169377, 2.739826, 3.803056], [6.169253, -0.022485, 4.416626], [-0.010867, 1.842455, 15.331875], [2.043877, 3.708612, 14.017112], [6.152098, 0.941551, 13.402117], [-0.002777, 2.719211, 12.383827], [-0.002305, 0.01644, 11.424646], [6.157799, 1.830065, 10.532526], [-0.000434, 3.638277, 9.649138], [-0.000272, 0.937859, 8.682051], [2.052012, 2.715052, 7.655971], [6.157537, -0.049828, 7.041605], [0.006612, 1.756477, 5.73188], [2.027899, 3.648272, 16.63507], [4.087563, 5.484802, 17.221702], [2.026005, 7.274899, 18.256684], [2.036508, 4.566171, 19.230725], [4.086717, 6.380996, 20.074732], [4.08558, 3.622626, 21.02376], [0.013403, 6.451266, 0.946077], [2.066597, 8.260488, 1.808009], [2.065851, 5.552928, 2.777412], [0.011646, 7.33009, 3.807263], [0.011372, 4.566377, 4.415784], [2.013478, 6.51623, 15.334503], [4.100846, 8.296769, 14.014429], [-0.00484, 5.535727, 13.402461], [2.04245, 7.308416, 12.391346], [2.052932, 4.613076, 11.412183], [-0.001209, 6.417726, 10.531868], [2.050493, 8.226286, 9.653707], [2.053779, 5.530211, 8.67849], [4.104946, 7.304785, 7.659634], [0.000137, 4.541121, 7.039739], [2.05908, 6.344664, 5.732144]]}, "relaxed_by_dft_angstrom": {"symbols": ["Ag", "Ag", "Ag", "Ag", "Ag", "Ag", "Ag", "Ag", "Ag", "Ag", "Ag", "Ag", "Ag", "Ag", "Ag", "Ag", "Ag", "Ag", "Ag", "Ag", "Ag", "Ag", "Ag", "Ag", "Ag", "Ag", "Ag", "Ag", "Ag", "Ag", "Ag", "Ag", "Ag", "Ag", "Ag", "Ag", "Ag", "Ag", "Ag", "Ag", "Ag", "Ag", "Ag", "Ag", "Pd", "Ag", "Ag", "Ag", "Ag", "Ag", "Ag", "Ag", "Ag", "Ag", "Ag", "Ag", "Ag", "Ag", "Ag", "Ag", "Ag", "Ag", "Ag", "Ag", "Ag", "Ag", "Ag", "Ag", "Ag", "Ag", "Ag", "Ag", "Ag", "Ag", "Ag", "Ag", "Ag", "Ag", "Ag", "Ag", "Ag", "Ag", "Ag", "Ag", "Ag", "Ag", "Ag", "Ag"], "cell": [[8.2096, 0.0, 0.0], [0.0, 9.178612, 0.0], [-2.086607, -0.99435, 21.018016]], "positions": [[4.086705, 8.253625, 16.633048], [6.165964, 0.871961, 17.226456], [4.087864, 2.663056, 18.252403], [4.087128, -0.024904, 19.234086], [6.13797, 1.788669, 20.087675], [6.138737, -0.969623, 21.026935], [2.066606, 1.860867, 0.942375], [4.119548, 3.671674, 1.804997], [4.117222, 0.963054, 2.775519], [2.063761, 2.740426, 3.803647], [2.064946, -0.022371, 4.418315], [4.09525, 1.88544, 15.324173], [6.159202, 3.708449, 14.016282], [2.047866, 0.941015, 13.403617], [4.101518, 2.719351, 12.386917], [4.103035, 0.022546, 11.410059], [2.048719, 1.829911, 10.53258], [4.103647, 3.637169, 9.650367], [4.1046, 0.940503, 8.678876], [6.159149, 2.715802, 7.656454], [2.052142, -0.049755, 7.042394], [4.111397, 1.755279, 5.731951], [6.146762, 3.648526, 16.634295], [-0.016391, 5.498928, 17.236214], [6.149632, 7.274807, 18.254371], [6.1368, 4.567008, 19.231273], [-0.018164, 6.378907, 20.089102], [-0.019257, 3.624962, 21.02932], [4.120868, 6.450979, 0.945634], [6.171369, 8.260357, 1.804828], [6.171112, 5.55323, 2.774367], [4.116756, 7.329936, 3.806505], [4.118723, 4.566022, 4.415453], [6.174883, 6.517869, 15.333674], [-0.004786, 8.30447, 14.053788], [4.100654, 5.534396, 13.430598], [6.160439, 7.308272, 12.390849], [6.152573, 4.613013, 11.412207], [4.103679, 6.420466, 10.541814], [6.156976, 8.226464, 9.653002], [6.154693, 5.5291, 8.678403], [0.000943, 7.304497, 7.658916], [4.103692, 4.538786, 7.039856], [6.162552, 6.346216, 5.732864], [-0.015048, 8.233093, 16.652981], [2.011296, 0.873016, 17.227875], [-0.017398, 2.682985, 18.271287], [-0.018288, -0.027582, 19.22815], [2.03471, 1.788183, 20.086855], [2.032884, -0.969041, 21.028024], [6.171691, 1.859355, 0.946533], [0.014031, 3.672044, 1.806011], [0.013732, 0.962447, 2.775516], [6.169377, 2.739826, 3.803056], [6.169253, -0.022485, 4.416626], [-0.010867, 1.842455, 15.331875], [2.043877, 3.708612, 14.017112], [6.152098, 0.941551, 13.402117], [-0.002777, 2.719211, 12.383827], [-0.002305, 0.01644, 11.424646], [6.157799, 1.830065, 10.532526], [-0.000434, 3.638277, 9.649138], [-0.000272, 0.937859, 8.682051], [2.052012, 2.715052, 7.655971], [6.157537, -0.049828, 7.041605], [0.006612, 1.756477, 5.73188], [2.027899, 3.648272, 16.63507], [4.087563, 5.484802, 17.221702], [2.026005, 7.274899, 18.256684], [2.036508, 4.566171, 19.230725], [4.086717, 6.380996, 20.074732], [4.08558, 3.622626, 21.02376], [0.013403, 6.451266, 0.946077], [2.066597, 8.260488, 1.808009], [2.065851, 5.552928, 2.777412], [0.011646, 7.33009, 3.807263], [0.011372, 4.566377, 4.415784], [2.013478, 6.51623, 15.334503], [4.100846, 8.296769, 14.014429], [-0.00484, 5.535727, 13.402461], [2.04245, 7.308416, 12.391346], [2.052932, 4.613076, 11.412183], [-0.001209, 6.417726, 10.531868], [2.050493, 8.226286, 9.653707], [2.053779, 5.530211, 8.67849], [4.104946, 7.304785, 7.659634], [0.000137, 4.541121, 7.039739], [2.05908, 6.344664, 5.732144]]}}, {"cell": "Σ5(210) tilt boundary with one Pd", "site": "interstitial, 11 neighbours at 2.60–3.31 Å and the next at 4.11", "energy_from_the_grain_eV": 0.176, "k_mesh": [4, 4, 2], "energy_eV": -676127.0721338732, "stress_GPa": [[0.3599, 0.0179, -0.0426], [0.0179, 0.3128, -0.0002], [-0.0426, -0.0002, -1.1558]], "total_site_moment_bohr_magnetons": 0.0, "start_made_by": "relaxation in the learned potential PET-OMat", "start_angstrom": {"symbols": ["Ag", "Ag", "Ag", "Ag", "Ag", "Ag", "Ag", "Ag", "Ag", "Ag", "Ag", "Ag", "Ag", "Ag", "Ag", "Ag", "Ag", "Ag", "Ag", "Ag", "Ag", "Ag", "Ag", "Ag", "Ag", "Ag", "Ag", "Ag", "Ag", "Ag", "Ag", "Ag", "Ag", "Ag", "Ag", "Ag", "Ag", "Ag", "Ag", "Ag", "Ag", "Ag", "Ag", "Ag", "Ag", "Ag", "Ag", "Ag", "Ag", "Ag", "Ag", "Ag", "Ag", "Ag", "Ag", "Ag", "Ag", "Ag", "Ag", "Ag", "Ag", "Ag", "Ag", "Ag", "Ag", "Ag", "Ag", "Ag", "Ag", "Ag", "Ag", "Ag", "Ag", "Ag", "Ag", "Ag", "Ag", "Ag", "Ag", "Ag", "Ag", "Ag", "Ag", "Ag", "Ag", "Ag", "Ag", "Ag", "Pd"], "cell": [[8.2096, 0.0, 0.0], [0.0, 9.178612, 0.0], [-2.086607, -0.99435, 21.018016]], "positions": [[4.25354, 8.207495, 16.666436], [6.143945, 0.94236, 17.339558], [4.109465, 2.708488, 18.34262], [4.115684, -0.036177, 19.292703], [6.142303, 1.794026, 20.160787], [6.143286, -0.967517, 21.081335], [2.068664, 1.877632, 0.995547], [4.121963, 3.698192, 1.862735], [4.11662, 0.986394, 2.784415], [2.068996, 2.77358, 3.84345], [2.070821, 0.005539, 4.422719], [4.073574, 1.805822, 15.316938], [6.155955, 3.678405, 14.015938], [2.050725, 0.985557, 13.031636], [4.123708, 2.743639, 12.310187], [4.134909, 0.010041, 11.346381], [2.051641, 1.864871, 10.391476], [4.106168, 3.65525, 9.608956], [4.113375, 0.95525, 8.626277], [6.159635, 2.733813, 7.606021], [2.053184, -0.044074, 7.039777], [4.116854, 1.767867, 5.714389], [6.142961, 3.637191, 16.636705], [-0.015057, 5.450616, 17.284662], [6.145429, 7.221139, 18.370317], [6.14347, 4.55003, 19.274945], [0.014956, 6.37386, 20.11348], [-0.015954, 3.646881, 21.083867], [4.122146, 6.461821, 0.976716], [6.16464, 8.275734, 1.811643], [6.174604, 5.589589, 2.80657], [4.118739, 7.363274, 3.827699], [4.120031, 4.607827, 4.433269], [6.148145, 6.348848, 15.325652], [-0.193793, 8.242525, 13.971715], [4.099147, 5.485071, 13.364077], [6.151817, 7.241901, 12.265062], [6.156585, 4.586855, 11.378073], [4.072873, 6.412342, 10.511726], [6.156396, 8.218935, 9.592927], [6.159379, 5.540648, 8.66842], [0.004443, 7.32091, 7.64853], [4.111823, 4.567014, 7.035471], [6.167588, 6.373893, 5.735574], [-0.172721, 8.210428, 16.664232], [2.038834, 0.946531, 17.584025], [-0.03227, 2.709359, 18.341877], [-0.038991, -0.035372, 19.291249], [2.038176, 1.823167, 20.212416], [2.036211, -0.957454, 21.0299], [6.177464, 1.875688, 0.998125], [0.017846, 3.694813, 1.840043], [0.021489, 0.989746, 2.797141], [6.170333, 2.77616, 3.835921], [6.17058, 0.00828, 4.398229], [0.014682, 1.806389, 15.315421], [2.049092, 3.615846, 14.001436], [6.152933, 0.99012, 13.294378], [-0.022175, 2.74289, 12.308447], [-0.033379, 0.00953, 11.347339], [6.157037, 1.836675, 10.452205], [-0.001626, 3.656318, 9.604339], [-0.007068, 0.954195, 8.627704], [2.053808, 2.737755, 7.581305], [6.15793, -0.0415, 7.007738], [0.003991, 1.765958, 5.716185], [2.039502, 3.589007, 16.644365], [4.094965, 5.449836, 17.28731], [2.03899, 7.285822, 18.194817], [2.03765, 4.568784, 19.243539], [4.060913, 6.373113, 20.110117], [4.090163, 3.647026, 21.085143], [0.018708, 6.471001, 0.97406], [2.079959, 8.278573, 1.822006], [2.067712, 5.587802, 2.805083], [0.015923, 7.365964, 3.821664], [0.016406, 4.601565, 4.420794], [2.046468, 6.173678, 15.33198], [4.286995, 8.245823, 13.973957], [-0.001288, 5.485245, 13.363438], [2.049842, 7.325757, 12.464348], [2.050573, 4.614873, 11.407073], [0.029111, 6.413564, 10.514193], [2.05221, 8.232786, 9.65377], [2.051481, 5.537356, 8.65716], [4.103889, 7.320047, 7.646744], [-0.005943, 4.56767, 7.026202], [2.057634, 6.369725, 5.735015], [2.04312, -0.296234, 15.296884]]}, "relaxed_by_dft_angstrom": {"symbols": ["Ag", "Ag", "Ag", "Ag", "Ag", "Ag", "Ag", "Ag", "Ag", "Ag", "Ag", "Ag", "Ag", "Ag", "Ag", "Ag", "Ag", "Ag", "Ag", "Ag", "Ag", "Ag", "Ag", "Ag", "Ag", "Ag", "Ag", "Ag", "Ag", "Ag", "Ag", "Ag", "Ag", "Ag", "Ag", "Ag", "Ag", "Ag", "Ag", "Ag", "Ag", "Ag", "Ag", "Ag", "Ag", "Ag", "Ag", "Ag", "Ag", "Ag", "Ag", "Ag", "Ag", "Ag", "Ag", "Ag", "Ag", "Ag", "Ag", "Ag", "Ag", "Ag", "Ag", "Ag", "Ag", "Ag", "Ag", "Ag", "Ag", "Ag", "Ag", "Ag", "Ag", "Ag", "Ag", "Ag", "Ag", "Ag", "Ag", "Ag", "Ag", "Ag", "Ag", "Ag", "Ag", "Ag", "Ag", "Ag", "Pd"], "cell": [[8.2096, 0.0, 0.0], [0.0, 9.178612, 0.0], [-2.086607, -0.99435, 21.018016]], "positions": [[4.25354, 8.207495, 16.666436], [6.143945, 0.94236, 17.339558], [4.109465, 2.708488, 18.34262], [4.115684, -0.036177, 19.292703], [6.142303, 1.794026, 20.160787], [6.143286, -0.967517, 21.081335], [2.068664, 1.877632, 0.995547], [4.121963, 3.698192, 1.862735], [4.11662, 0.986394, 2.784415], [2.068996, 2.77358, 3.84345], [2.070821, 0.005539, 4.422719], [4.073574, 1.805822, 15.316938], [6.155955, 3.678405, 14.015938], [2.050725, 0.985557, 13.031636], [4.123708, 2.743639, 12.310187], [4.134909, 0.010041, 11.346381], [2.051641, 1.864871, 10.391476], [4.106168, 3.65525, 9.608956], [4.113375, 0.95525, 8.626277], [6.159635, 2.733813, 7.606021], [2.053184, -0.044074, 7.039777], [4.116854, 1.767867, 5.714389], [6.142961, 3.637191, 16.636705], [-0.015057, 5.450616, 17.284662], [6.145429, 7.221139, 18.370317], [6.14347, 4.55003, 19.274945], [0.014956, 6.37386, 20.11348], [-0.015954, 3.646881, 21.083867], [4.122146, 6.461821, 0.976716], [6.16464, 8.275734, 1.811643], [6.174604, 5.589589, 2.80657], [4.118739, 7.363274, 3.827699], [4.120031, 4.607827, 4.433269], [6.148145, 6.348848, 15.325652], [-0.193793, 8.242525, 13.971715], [4.099147, 5.485071, 13.364077], [6.151817, 7.241901, 12.265062], [6.156585, 4.586855, 11.378073], [4.072873, 6.412342, 10.511726], [6.156396, 8.218935, 9.592927], [6.159379, 5.540648, 8.66842], [0.004443, 7.32091, 7.64853], [4.111823, 4.567014, 7.035471], [6.167588, 6.373893, 5.735574], [-0.172721, 8.210428, 16.664232], [2.038834, 0.946531, 17.584025], [-0.03227, 2.709359, 18.341877], [-0.038991, -0.035372, 19.291249], [2.038176, 1.823167, 20.212416], [2.036211, -0.957454, 21.0299], [6.177464, 1.875688, 0.998125], [0.017846, 3.694813, 1.840043], [0.021489, 0.989746, 2.797141], [6.170333, 2.77616, 3.835921], [6.17058, 0.00828, 4.398229], [0.014682, 1.806389, 15.315421], [2.049092, 3.615846, 14.001436], [6.152933, 0.99012, 13.294378], [-0.022175, 2.74289, 12.308447], [-0.033379, 0.00953, 11.347339], [6.157037, 1.836675, 10.452205], [-0.001626, 3.656318, 9.604339], [-0.007068, 0.954195, 8.627704], [2.053808, 2.737755, 7.581305], [6.15793, -0.0415, 7.007738], [0.003991, 1.765958, 5.716185], [2.039502, 3.589007, 16.644365], [4.094965, 5.449836, 17.28731], [2.03899, 7.285822, 18.194817], [2.03765, 4.568784, 19.243539], [4.060913, 6.373113, 20.110117], [4.090163, 3.647026, 21.085143], [0.018708, 6.471001, 0.97406], [2.079959, 8.278573, 1.822006], [2.067712, 5.587802, 2.805083], [0.015923, 7.365964, 3.821664], [0.016406, 4.601565, 4.420794], [2.046468, 6.173678, 15.33198], [4.286995, 8.245823, 13.973957], [-0.001288, 5.485245, 13.363438], [2.049842, 7.325757, 12.464348], [2.050573, 4.614873, 11.407073], [0.029111, 6.413564, 10.514193], [2.05221, 8.232786, 9.65377], [2.051481, 5.537356, 8.65716], [4.103889, 7.320047, 7.646744], [-0.005943, 4.56767, 7.026202], [2.057634, 6.369725, 5.735015], [2.04312, -0.296234, 15.296884]]}}, {"cell": "clean Σ9(221) tilt boundary", "dft_version": "0.2.0", "k_mesh": [4, 4, 2], "energy_eV": -729973.9654584253, "stress_GPa": [[0.9094, 0.0, -0.0], [0.0, -0.1898, 0.0012], [-0.0, 0.0012, -0.1653]], "total_site_moment_bohr_magnetons": 0.0, "start_made_by": "relaxation in the learned potential PET-OMat", "start_angstrom": {"symbols": ["Ag", "Ag", "Ag", "Ag", "Ag", "Ag", "Ag", "Ag", "Ag", "Ag", "Ag", "Ag", "Ag", "Ag", "Ag", "Ag", "Ag", "Ag", "Ag", "Ag", "Ag", "Ag", "Ag", "Ag", "Ag", "Ag", "Ag", "Ag", "Ag", "Ag", "Ag", "Ag", "Ag", "Ag", "Ag", "Ag", "Ag", "Ag", "Ag", "Ag", "Ag", "Ag", "Ag", "Ag", "Ag", "Ag", "Ag", "Ag", "Ag", "Ag", "Ag", "Ag", "Ag", "Ag", "Ag", "Ag", "Ag", "Ag", "Ag", "Ag", "Ag", "Ag", "Ag", "Ag", "Ag", "Ag", "Ag", "Ag", "Ag", "Ag", "Ag", "Ag", "Ag", "Ag", "Ag", "Ag", "Ag", "Ag", "Ag", "Ag", "Ag", "Ag", "Ag", "Ag", "Ag", "Ag", "Ag", "Ag", "Ag", "Ag", "Ag", "Ag", "Ag", "Ag", "Ag", "Ag"], "cell": [[8.707596, 0.0, -0.0], [-0.0, 8.707596, -0.0], [0.0, -0.87076, 22.539511]], "positions": [[0.721107, 5.164327, 16.982692], [2.172373, 0.85327, 18.207372], [0.721107, 3.188183, 18.85959], [2.172373, 5.669962, 19.395938], [0.721107, -0.659623, 20.12996], [2.172373, 1.745143, 20.911504], [0.721107, 4.210205, 21.51801], [2.172373, 6.636723, 22.15543], [0.721107, 1.18628, 0.41057], [2.172373, 3.612797, 1.04799], [0.721107, 6.07786, 1.654497], [2.172373, 8.482626, 2.43604], [0.721107, 2.153041, 3.170062], [2.172373, 4.634819, 3.706411], [0.721107, 6.969732, 4.358628], [2.172373, 2.658675, 5.583309], [2.172373, 7.520952, 16.382705], [0.721107, 1.277627, 15.784224], [2.172373, 3.648886, 15.05628], [0.721107, 6.07953, 14.312937], [2.172373, -0.187838, 13.683051], [0.721107, 2.218915, 13.018023], [2.172373, 4.634779, 12.289835], [0.721107, 7.057175, 11.613167], [2.172373, 0.765828, 10.952833], [0.721107, 3.188224, 10.276165], [2.172373, 5.604088, 9.547977], [0.721107, 8.010841, 8.882949], [2.172373, 1.743473, 8.253064], [0.721107, 4.174116, 7.50972], [2.172373, 6.545376, 6.781776], [0.721107, 0.302051, 6.183296], [3.623639, 5.164327, 16.982692], [5.074905, 0.85327, 18.207372], [3.623639, 3.188183, 18.85959], [5.074905, 5.669962, 19.395938], [3.623639, -0.659623, 20.12996], [5.074905, 1.745143, 20.911504], [3.623639, 4.210205, 21.51801], [5.074905, 6.636723, 22.15543], [3.623639, 1.18628, 0.41057], [5.074905, 3.612797, 1.04799], [3.623639, 6.07786, 1.654497], [5.074905, 8.482626, 2.43604], [3.623639, 2.153041, 3.170062], [5.074905, 4.634819, 3.706411], [3.623639, 6.969732, 4.358628], [5.074905, 2.658675, 5.583309], [5.074905, 7.520952, 16.382705], [3.623639, 1.277627, 15.784224], [5.074905, 3.648886, 15.05628], [3.623639, 6.07953, 14.312937], [5.074905, -0.187838, 13.683051], [3.623639, 2.218915, 13.018023], [5.074905, 4.634779, 12.289835], [3.623639, 7.057175, 11.613167], [5.074905, 0.765828, 10.952833], [3.623639, 3.188224, 10.276165], [5.074905, 5.604088, 9.547977], [3.623639, 8.010841, 8.882949], [5.074905, 1.743473, 8.253064], [3.623639, 4.174116, 7.50972], [5.074905, 6.545376, 6.781776], [3.623639, 0.302051, 6.183296], [6.526171, 5.164327, 16.982692], [7.977437, 0.85327, 18.207372], [6.526171, 3.188183, 18.85959], [7.977437, 5.669962, 19.395938], [6.526171, -0.659623, 20.12996], [7.977437, 1.745143, 20.911504], [6.526171, 4.210205, 21.51801], [7.977437, 6.636723, 22.15543], [6.526171, 1.18628, 0.41057], [7.977437, 3.612797, 1.04799], [6.526171, 6.07786, 1.654497], [7.977437, 8.482626, 2.43604], [6.526171, 2.153041, 3.170062], [7.977437, 4.634819, 3.706411], [6.526171, 6.969732, 4.358628], [7.977437, 2.658675, 5.583309], [7.977437, 7.520952, 16.382705], [6.526171, 1.277627, 15.784224], [7.977437, 3.648886, 15.05628], [6.526171, 6.07953, 14.312937], [7.977437, -0.187838, 13.683051], [6.526171, 2.218915, 13.018023], [7.977437, 4.634779, 12.289835], [6.526171, 7.057175, 11.613167], [7.977437, 0.765828, 10.952833], [6.526171, 3.188224, 10.276165], [7.977437, 5.604088, 9.547977], [6.526171, 8.010841, 8.882949], [7.977437, 1.743473, 8.253064], [6.526171, 4.174116, 7.50972], [7.977437, 6.545376, 6.781776], [6.526171, 0.302051, 6.183296]]}, "relaxed_by_dft_angstrom": {"symbols": ["Ag", "Ag", "Ag", "Ag", "Ag", "Ag", "Ag", "Ag", "Ag", "Ag", "Ag", "Ag", "Ag", "Ag", "Ag", "Ag", "Ag", "Ag", "Ag", "Ag", "Ag", "Ag", "Ag", "Ag", "Ag", "Ag", "Ag", "Ag", "Ag", "Ag", "Ag", "Ag", "Ag", "Ag", "Ag", "Ag", "Ag", "Ag", "Ag", "Ag", "Ag", "Ag", "Ag", "Ag", "Ag", "Ag", "Ag", "Ag", "Ag", "Ag", "Ag", "Ag", "Ag", "Ag", "Ag", "Ag", "Ag", "Ag", "Ag", "Ag", "Ag", "Ag", "Ag", "Ag", "Ag", "Ag", "Ag", "Ag", "Ag", "Ag", "Ag", "Ag", "Ag", "Ag", "Ag", "Ag", "Ag", "Ag", "Ag", "Ag", "Ag", "Ag", "Ag", "Ag", "Ag", "Ag", "Ag", "Ag", "Ag", "Ag", "Ag", "Ag", "Ag", "Ag", "Ag", "Ag"], "cell": [[8.707596, 0.0, 0.0], [0.0, 8.707596, 0.0], [0.0, -0.87076, 22.539511]], "positions": [[0.721107, 5.164327, 16.982692], [2.172373, 0.85327, 18.207372], [0.721107, 3.188183, 18.85959], [2.172373, 5.669962, 19.395938], [0.721107, -0.659623, 20.12996], [2.172373, 1.745143, 20.911504], [0.721107, 4.210205, 21.51801], [2.172373, 6.636723, 22.15543], [0.721107, 1.18628, 0.41057], [2.172373, 3.612797, 1.04799], [0.721107, 6.07786, 1.654497], [2.172373, 8.482626, 2.43604], [0.721107, 2.153041, 3.170062], [2.172373, 4.634819, 3.706411], [0.721107, 6.969732, 4.358628], [2.172373, 2.658675, 5.583309], [2.172373, 7.520952, 16.382705], [0.721107, 1.277627, 15.784224], [2.172373, 3.648886, 15.05628], [0.721107, 6.07953, 14.312937], [2.172373, -0.187838, 13.683051], [0.721107, 2.218915, 13.018023], [2.172373, 4.634779, 12.289835], [0.721107, 7.057175, 11.613167], [2.172373, 0.765828, 10.952833], [0.721107, 3.188224, 10.276165], [2.172373, 5.604088, 9.547977], [0.721107, 8.010841, 8.882949], [2.172373, 1.743473, 8.253064], [0.721107, 4.174116, 7.50972], [2.172373, 6.545376, 6.781776], [0.721107, 0.302051, 6.183296], [3.623639, 5.164327, 16.982692], [5.074905, 0.85327, 18.207372], [3.623639, 3.188183, 18.85959], [5.074905, 5.669962, 19.395938], [3.623639, -0.659623, 20.12996], [5.074905, 1.745143, 20.911504], [3.623639, 4.210205, 21.51801], [5.074905, 6.636723, 22.15543], [3.623639, 1.18628, 0.41057], [5.074905, 3.612797, 1.04799], [3.623639, 6.07786, 1.654497], [5.074905, 8.482626, 2.43604], [3.623639, 2.153041, 3.170062], [5.074905, 4.634819, 3.706411], [3.623639, 6.969732, 4.358628], [5.074905, 2.658675, 5.583309], [5.074905, 7.520952, 16.382705], [3.623639, 1.277627, 15.784224], [5.074905, 3.648886, 15.05628], [3.623639, 6.07953, 14.312937], [5.074905, -0.187838, 13.683051], [3.623639, 2.218915, 13.018023], [5.074905, 4.634779, 12.289835], [3.623639, 7.057175, 11.613167], [5.074905, 0.765828, 10.952833], [3.623639, 3.188224, 10.276165], [5.074905, 5.604088, 9.547977], [3.623639, 8.010841, 8.882949], [5.074905, 1.743473, 8.253064], [3.623639, 4.174116, 7.50972], [5.074905, 6.545376, 6.781776], [3.623639, 0.302051, 6.183296], [6.526171, 5.164327, 16.982692], [7.977437, 0.85327, 18.207372], [6.526171, 3.188183, 18.85959], [7.977437, 5.669962, 19.395938], [6.526171, -0.659623, 20.12996], [7.977437, 1.745143, 20.911504], [6.526171, 4.210205, 21.51801], [7.977437, 6.636723, 22.15543], [6.526171, 1.18628, 0.41057], [7.977437, 3.612797, 1.04799], [6.526171, 6.07786, 1.654497], [7.977437, 8.482626, 2.43604], [6.526171, 2.153041, 3.170062], [7.977437, 4.634819, 3.706411], [6.526171, 6.969732, 4.358628], [7.977437, 2.658675, 5.583309], [7.977437, 7.520952, 16.382705], [6.526171, 1.277627, 15.784224], [7.977437, 3.648886, 15.05628], [6.526171, 6.07953, 14.312937], [7.977437, -0.187838, 13.683051], [6.526171, 2.218915, 13.018023], [7.977437, 4.634779, 12.289835], [6.526171, 7.057175, 11.613167], [7.977437, 0.765828, 10.952833], [6.526171, 3.188224, 10.276165], [7.977437, 5.604088, 9.547977], [6.526171, 8.010841, 8.882949], [7.977437, 1.743473, 8.253064], [6.526171, 4.174116, 7.50972], [7.977437, 6.545376, 6.781776], [6.526171, 0.302051, 6.183296]]}}, {"cell": "Σ9(221) tilt boundary with one Pd", "site": "in place of one Ag, 0.0 Å from site 8, with like sites only 2.90 Å apart, 12 neighbours at 2.83–2.90 Å and the next at 4.02", "energy_from_the_grain_eV": -0.025, "k_mesh": [4, 4, 2], "energy_eV": -729356.1094398275, "stress_GPa": [[1.0162, -0.0, -0.0], [-0.0, 0.0364, -0.05], [-0.0, -0.05, -0.0089]], "total_site_moment_bohr_magnetons": 0.0, "start_made_by": "relaxation in the learned potential PET-OMat", "start_angstrom": {"symbols": ["Ag", "Ag", "Ag", "Ag", "Ag", "Pd", "Ag", "Ag", "Ag", "Ag", "Ag", "Ag", "Ag", "Ag", "Ag", "Ag", "Ag", "Ag", "Ag", "Ag", "Ag", "Ag", "Ag", "Ag", "Ag", "Ag", "Ag", "Ag", "Ag", "Ag", "Ag", "Ag", "Ag", "Ag", "Ag", "Ag", "Ag", "Ag", "Ag", "Ag", "Ag", "Ag", "Ag", "Ag", "Ag", "Ag", "Ag", "Ag", "Ag", "Ag", "Ag", "Ag", "Ag", "Ag", "Ag", "Ag", "Ag", "Ag", "Ag", "Ag", "Ag", "Ag", "Ag", "Ag", "Ag", "Ag", "Ag", "Ag", "Ag", "Ag", "Ag", "Ag", "Ag", "Ag", "Ag", "Ag", "Ag", "Ag", "Ag", "Ag", "Ag", "Ag", "Ag", "Ag", "Ag", "Ag", "Ag", "Ag", "Ag", "Ag", "Ag", "Ag", "Ag", "Ag", "Ag", "Ag"], "cell": [[8.707596, 0.0, 0.0], [0.0, 8.707596, 0.0], [0.0, -0.87076, 22.539511]], "positions": [[0.721316, 5.155633, 16.994436], [2.173317, 0.873117, 18.228979], [0.735688, 3.195573, 18.89395], [2.173317, 5.697371, 19.400307], [0.730066, -0.62702, 20.146487], [2.173317, 1.751254, 20.917122], [0.731943, 4.198429, 21.526599], [2.173317, 6.63438, 22.157189], [0.731345, 1.20352, 0.393863], [2.173317, 3.609355, 1.041449], [0.720343, 6.078756, 1.655259], [2.173317, 8.488623, 2.421479], [0.72177, 2.153754, 3.171438], [2.173317, 4.636507, 3.69976], [0.723554, 6.980908, 4.353146], [2.173317, 2.664468, 5.584494], [2.173317, 7.523253, 16.407494], [0.725342, 1.27357, 15.79167], [2.173317, 3.648246, 15.0608], [0.72301, 6.079187, 14.325977], [2.173317, -0.19115, 13.692558], [0.721928, 2.216902, 13.024132], [2.173317, 4.635636, 12.297257], [0.721792, 7.056667, 11.620293], [2.173317, 0.765022, 10.958026], [0.721883, 3.189176, 10.282216], [2.173317, 5.605993, 9.552794], [0.721996, 8.011204, 8.885877], [2.173317, 1.745608, 8.256032], [0.722151, 4.176519, 7.51438], [2.173317, 6.547448, 6.78067], [0.722337, 0.305556, 6.186315], [3.625319, 5.155633, 16.994436], [5.077537, 0.86989, 18.208709], [3.610946, 3.195573, 18.89395], [5.0708, 5.687228, 19.404756], [3.616568, -0.62702, 20.146487], [5.064551, 1.756928, 20.916829], [3.614692, 4.198429, 21.526599], [5.071388, 6.637546, 22.152177], [3.615289, 1.20352, 0.393863], [5.079258, 3.616114, 1.059479], [3.626291, 6.078756, 1.655259], [5.071734, 8.491917, 2.419021], [3.624864, 2.153754, 3.171438], [5.07611, 4.64276, 3.715818], [3.62308, 6.980908, 4.353146], [5.07564, 2.662179, 5.586826], [5.075005, 7.520292, 16.396372], [3.621292, 1.27357, 15.79167], [5.075485, 3.646569, 15.063142], [3.623625, 6.079187, 14.325977], [5.075878, -0.190481, 13.69032], [3.624706, 2.216902, 13.024132], [5.075491, 4.635525, 12.297362], [3.624843, 7.056667, 11.620293], [5.076028, 0.765156, 10.957332], [3.624751, 3.189176, 10.282216], [5.075474, 5.605736, 9.55198], [3.624638, 8.011204, 8.885877], [5.075745, 1.745674, 8.258044], [3.624484, 4.176519, 7.51438], [5.075816, 6.547127, 6.778098], [3.624297, 0.305556, 6.186315], [6.527115, 5.163508, 16.992835], [7.976693, 0.86989, 18.208709], [6.527115, 3.20039, 18.87579], [7.98343, 5.687228, 19.404756], [6.527115, -0.643111, 20.131946], [7.989679, 1.756928, 20.916829], [6.527115, 4.212911, 21.527206], [7.982842, 6.637546, 22.152177], [6.527115, 1.193828, 0.403006], [7.974973, 3.616114, 1.059479], [6.527115, 6.083419, 1.656707], [7.982496, 8.491917, 2.419021], [6.527115, 2.155013, 3.174559], [7.97812, 4.64276, 3.715818], [6.527115, 6.988393, 4.351809], [7.97859, 2.662179, 5.586826], [7.979225, 7.520292, 16.396372], [6.527115, 1.273919, 15.787073], [7.978745, 3.646569, 15.063142], [6.527115, 6.079409, 14.323537], [7.978352, -0.190481, 13.69032], [6.527115, 2.217638, 13.022942], [7.978739, 4.635525, 12.297362], [6.527115, 7.056309, 11.618705], [7.978202, 0.765156, 10.957332], [6.527115, 3.189997, 10.281802], [7.978756, 5.605736, 9.55198], [6.527115, 8.0108, 8.885735], [7.978485, 1.745674, 8.258044], [6.527115, 4.177169, 7.513391], [7.978414, 6.547127, 6.778098], [6.527115, 0.306462, 6.188732]]}, "relaxed_by_dft_angstrom": {"symbols": ["Ag", "Ag", "Ag", "Ag", "Ag", "Pd", "Ag", "Ag", "Ag", "Ag", "Ag", "Ag", "Ag", "Ag", "Ag", "Ag", "Ag", "Ag", "Ag", "Ag", "Ag", "Ag", "Ag", "Ag", "Ag", "Ag", "Ag", "Ag", "Ag", "Ag", "Ag", "Ag", "Ag", "Ag", "Ag", "Ag", "Ag", "Ag", "Ag", "Ag", "Ag", "Ag", "Ag", "Ag", "Ag", "Ag", "Ag", "Ag", "Ag", "Ag", "Ag", "Ag", "Ag", "Ag", "Ag", "Ag", "Ag", "Ag", "Ag", "Ag", "Ag", "Ag", "Ag", "Ag", "Ag", "Ag", "Ag", "Ag", "Ag", "Ag", "Ag", "Ag", "Ag", "Ag", "Ag", "Ag", "Ag", "Ag", "Ag", "Ag", "Ag", "Ag", "Ag", "Ag", "Ag", "Ag", "Ag", "Ag", "Ag", "Ag", "Ag", "Ag", "Ag", "Ag", "Ag", "Ag"], "cell": [[8.707596, 0.0, 0.0], [0.0, 8.707596, 0.0], [0.0, -0.87076, 22.539511]], "positions": [[0.721316, 5.155633, 16.994436], [2.173317, 0.873117, 18.228979], [0.735688, 3.195573, 18.89395], [2.173317, 5.697371, 19.400307], [0.730066, -0.62702, 20.146487], [2.173317, 1.751254, 20.917122], [0.731943, 4.198429, 21.526599], [2.173317, 6.63438, 22.157189], [0.731345, 1.20352, 0.393863], [2.173317, 3.609355, 1.041449], [0.720343, 6.078756, 1.655259], [2.173317, 8.488623, 2.421479], [0.72177, 2.153754, 3.171438], [2.173317, 4.636507, 3.69976], [0.723554, 6.980908, 4.353146], [2.173317, 2.664468, 5.584494], [2.173317, 7.523253, 16.407494], [0.725342, 1.27357, 15.79167], [2.173317, 3.648246, 15.0608], [0.72301, 6.079187, 14.325977], [2.173317, -0.19115, 13.692558], [0.721928, 2.216902, 13.024132], [2.173317, 4.635636, 12.297257], [0.721792, 7.056667, 11.620293], [2.173317, 0.765022, 10.958026], [0.721883, 3.189176, 10.282216], [2.173317, 5.605993, 9.552794], [0.721996, 8.011204, 8.885877], [2.173317, 1.745608, 8.256032], [0.722151, 4.176519, 7.51438], [2.173317, 6.547448, 6.78067], [0.722337, 0.305556, 6.186315], [3.625319, 5.155633, 16.994436], [5.077537, 0.86989, 18.208709], [3.610946, 3.195573, 18.89395], [5.0708, 5.687228, 19.404756], [3.616568, -0.62702, 20.146487], [5.064551, 1.756928, 20.916829], [3.614692, 4.198429, 21.526599], [5.071388, 6.637546, 22.152177], [3.615289, 1.20352, 0.393863], [5.079258, 3.616114, 1.059479], [3.626291, 6.078756, 1.655259], [5.071734, 8.491917, 2.419021], [3.624864, 2.153754, 3.171438], [5.07611, 4.64276, 3.715818], [3.62308, 6.980908, 4.353146], [5.07564, 2.662179, 5.586826], [5.075005, 7.520292, 16.396372], [3.621292, 1.27357, 15.79167], [5.075485, 3.646569, 15.063142], [3.623625, 6.079187, 14.325977], [5.075878, -0.190481, 13.69032], [3.624706, 2.216902, 13.024132], [5.075491, 4.635525, 12.297362], [3.624843, 7.056667, 11.620293], [5.076028, 0.765156, 10.957332], [3.624751, 3.189176, 10.282216], [5.075474, 5.605736, 9.55198], [3.624638, 8.011204, 8.885877], [5.075745, 1.745674, 8.258044], [3.624484, 4.176519, 7.51438], [5.075816, 6.547127, 6.778098], [3.624297, 0.305556, 6.186315], [6.527115, 5.163508, 16.992835], [7.976693, 0.86989, 18.208709], [6.527115, 3.20039, 18.87579], [7.98343, 5.687228, 19.404756], [6.527115, -0.643111, 20.131946], [7.989679, 1.756928, 20.916829], [6.527115, 4.212911, 21.527206], [7.982842, 6.637546, 22.152177], [6.527115, 1.193828, 0.403006], [7.974973, 3.616114, 1.059479], [6.527115, 6.083419, 1.656707], [7.982496, 8.491917, 2.419021], [6.527115, 2.155013, 3.174559], [7.97812, 4.64276, 3.715818], [6.527115, 6.988393, 4.351809], [7.97859, 2.662179, 5.586826], [7.979225, 7.520292, 16.396372], [6.527115, 1.273919, 15.787073], [7.978745, 3.646569, 15.063142], [6.527115, 6.079409, 14.323537], [7.978352, -0.190481, 13.69032], [6.527115, 2.217638, 13.022942], [7.978739, 4.635525, 12.297362], [6.527115, 7.056309, 11.618705], [7.978202, 0.765156, 10.957332], [6.527115, 3.189997, 10.281802], [7.978756, 5.605736, 9.55198], [6.527115, 8.0108, 8.885735], [7.978485, 1.745674, 8.258044], [6.527115, 4.177169, 7.513391], [7.978414, 6.547127, 6.778098], [6.527115, 0.306462, 6.188732]]}}, {"cell": "Σ9(221) tilt boundary with one Pd", "site": "in place of one Ag, 0.0 Å from site 10, with like sites only 2.90 Å apart, 12 neighbours at 2.83–2.93 Å and the next at 4.07", "energy_from_the_grain_eV": 0.015, "k_mesh": [4, 4, 2], "energy_eV": -729356.0691238279, "stress_GPa": [[1.0071, -0.0, -0.0], [-0.0, 0.0064, -0.0131], [-0.0, -0.0131, 0.0125]], "total_site_moment_bohr_magnetons": 0.0, "start_made_by": "relaxation in the learned potential PET-OMat", "start_angstrom": {"symbols": ["Ag", "Ag", "Ag", "Ag", "Ag", "Ag", "Ag", "Ag", "Ag", "Ag", "Ag", "Ag", "Ag", "Ag", "Ag", "Ag", "Ag", "Ag", "Ag", "Ag", "Ag", "Ag", "Ag", "Ag", "Ag", "Ag", "Ag", "Ag", "Ag", "Ag", "Ag", "Ag", "Ag", "Ag", "Ag", "Ag", "Ag", "Ag", "Ag", "Ag", "Ag", "Ag", "Ag", "Ag", "Ag", "Ag", "Ag", "Ag", "Ag", "Ag", "Ag", "Ag", "Ag", "Ag", "Ag", "Ag", "Ag", "Ag", "Ag", "Ag", "Ag", "Ag", "Ag", "Ag", "Ag", "Ag", "Ag", "Ag", "Ag", "Ag", "Ag", "Ag", "Ag", "Pd", "Ag", "Ag", "Ag", "Ag", "Ag", "Ag", "Ag", "Ag", "Ag", "Ag", "Ag", "Ag", "Ag", "Ag", "Ag", "Ag", "Ag", "Ag", "Ag", "Ag", "Ag", "Ag"], "cell": [[8.707596, 0.0, 0.0], [0.0, 8.707596, 0.0], [0.0, -0.87076, 22.539511]], "positions": [[0.721416, 5.169683, 16.994875], [2.172238, 0.861942, 18.213013], [0.722634, 3.197642, 18.875412], [2.169977, 5.67164, 19.416459], [0.721804, -0.647601, 20.140403], [2.177009, 1.752694, 20.916836], [0.71184, 4.208438, 21.540584], [2.168228, 6.650174, 22.169691], [0.713065, 1.214705, 0.417754], [2.162579, 3.623334, 1.05423], [0.713859, 6.067238, 1.659026], [2.165852, 8.486953, 2.434087], [0.713776, 2.180045, 3.145975], [2.180258, 4.640063, 3.718962], [0.719805, 6.967415, 4.358182], [2.169829, 2.649477, 5.577799], [2.172777, 7.526184, 16.389082], [0.721044, 1.27987, 15.789224], [2.173449, 3.65365, 15.065703], [0.721922, 6.082094, 14.321291], [2.173415, -0.18676, 13.686746], [0.722207, 2.220991, 13.023442], [2.172955, 4.636176, 12.294453], [0.722077, 7.057015, 11.616452], [2.17325, 0.766365, 10.95666], [0.721389, 3.188016, 10.278236], [2.173209, 5.601949, 9.547925], [0.721697, 8.010227, 8.885135], [2.172854, 1.74284, 8.254923], [0.722339, 4.171, 7.507035], [2.173219, 6.543415, 6.781805], [0.719826, 0.299161, 6.182647], [3.624583, 5.174148, 16.995701], [5.076928, 0.861942, 18.213013], [3.624583, 3.195755, 18.869373], [5.079189, 5.67164, 19.416459], [3.624583, -0.655132, 20.136965], [5.072158, 1.752694, 20.916836], [3.624583, 4.219493, 21.529681], [5.080938, 6.650174, 22.169691], [3.624583, 1.199305, 0.416968], [5.086587, 3.623334, 1.05423], [3.624583, 6.082941, 1.662415], [5.083315, 8.486953, 2.434087], [3.624583, 2.153029, 3.170551], [5.068908, 4.640063, 3.718962], [3.624583, 6.981566, 4.358887], [5.079337, 2.649477, 5.577799], [5.076389, 7.526184, 16.389082], [3.624583, 1.279501, 15.788323], [5.075717, 3.65365, 15.065703], [3.624583, 6.081604, 14.31981], [5.075751, -0.18676, 13.686746], [3.624583, 2.221879, 13.024031], [5.076212, 4.636176, 12.294453], [3.624583, 7.05623, 11.615886], [5.075917, 0.766365, 10.95666], [3.624583, 3.188889, 10.278894], [5.075957, 5.601949, 9.547925], [3.624583, 8.009437, 8.887004], [5.076312, 1.74284, 8.254923], [3.624583, 4.169238, 7.505338], [5.075947, 6.543415, 6.781805], [3.624583, 0.300599, 6.191954], [6.52775, 5.169683, 16.994875], [7.978381, 0.8672, 18.221068], [6.526532, 3.197642, 18.875412], [7.978381, 5.680709, 19.411264], [6.527362, -0.647601, 20.140403], [7.978381, 1.763174, 20.933145], [6.537326, 4.208438, 21.540584], [7.978381, 6.650695, 22.168465], [6.536102, 1.214705, 0.417754], [7.978381, 3.623001, 1.046021], [6.535307, 6.067238, 1.659026], [7.978381, 8.485805, 2.439302], [6.53539, 2.180045, 3.145975], [7.978381, 4.63094, 3.686521], [6.529362, 6.967415, 4.358182], [7.978381, 2.659617, 5.573917], [7.978381, 7.527825, 16.394933], [6.528123, 1.27987, 15.789224], [7.978381, 3.65345, 15.06306], [6.527245, 6.082094, 14.321291], [7.978381, -0.186988, 13.687866], [6.526959, 2.220991, 13.023442], [7.978381, 4.636386, 12.294206], [6.527089, 7.057015, 11.616452], [7.978381, 0.766911, 10.955238], [6.527778, 3.188016, 10.278236], [7.978381, 5.602729, 9.548935], [6.527469, 8.010227, 8.885135], [7.978381, 1.743735, 8.250077], [6.526828, 4.171, 7.507035], [7.978381, 6.542444, 6.78289], [6.52934, 0.299161, 6.182647]]}, "relaxed_by_dft_angstrom": {"symbols": ["Ag", "Ag", "Ag", "Ag", "Ag", "Ag", "Ag", "Ag", "Ag", "Ag", "Ag", "Ag", "Ag", "Ag", "Ag", "Ag", "Ag", "Ag", "Ag", "Ag", "Ag", "Ag", "Ag", "Ag", "Ag", "Ag", "Ag", "Ag", "Ag", "Ag", "Ag", "Ag", "Ag", "Ag", "Ag", "Ag", "Ag", "Ag", "Ag", "Ag", "Ag", "Ag", "Ag", "Ag", "Ag", "Ag", "Ag", "Ag", "Ag", "Ag", "Ag", "Ag", "Ag", "Ag", "Ag", "Ag", "Ag", "Ag", "Ag", "Ag", "Ag", "Ag", "Ag", "Ag", "Ag", "Ag", "Ag", "Ag", "Ag", "Ag", "Ag", "Ag", "Ag", "Pd", "Ag", "Ag", "Ag", "Ag", "Ag", "Ag", "Ag", "Ag", "Ag", "Ag", "Ag", "Ag", "Ag", "Ag", "Ag", "Ag", "Ag", "Ag", "Ag", "Ag", "Ag", "Ag"], "cell": [[8.707596, 0.0, 0.0], [0.0, 8.707596, 0.0], [0.0, -0.87076, 22.539511]], "positions": [[0.721416, 5.169683, 16.994875], [2.172238, 0.861942, 18.213013], [0.722634, 3.197642, 18.875412], [2.169977, 5.67164, 19.416459], [0.721804, -0.647601, 20.140403], [2.177009, 1.752694, 20.916836], [0.71184, 4.208438, 21.540584], [2.168228, 6.650174, 22.169691], [0.713065, 1.214705, 0.417754], [2.162579, 3.623334, 1.05423], [0.713859, 6.067238, 1.659026], [2.165852, 8.486953, 2.434087], [0.713776, 2.180045, 3.145975], [2.180258, 4.640063, 3.718962], [0.719805, 6.967415, 4.358182], [2.169829, 2.649477, 5.577799], [2.172777, 7.526184, 16.389082], [0.721044, 1.27987, 15.789224], [2.173449, 3.65365, 15.065703], [0.721922, 6.082094, 14.321291], [2.173415, -0.18676, 13.686746], [0.722207, 2.220991, 13.023442], [2.172955, 4.636176, 12.294453], [0.722077, 7.057015, 11.616452], [2.17325, 0.766365, 10.95666], [0.721389, 3.188016, 10.278236], [2.173209, 5.601949, 9.547925], [0.721697, 8.010227, 8.885135], [2.172854, 1.74284, 8.254923], [0.722339, 4.171, 7.507035], [2.173219, 6.543415, 6.781805], [0.719826, 0.299161, 6.182647], [3.624583, 5.174148, 16.995701], [5.076928, 0.861942, 18.213013], [3.624583, 3.195755, 18.869373], [5.079189, 5.67164, 19.416459], [3.624583, -0.655132, 20.136965], [5.072158, 1.752694, 20.916836], [3.624583, 4.219493, 21.529681], [5.080938, 6.650174, 22.169691], [3.624583, 1.199305, 0.416968], [5.086587, 3.623334, 1.05423], [3.624583, 6.082941, 1.662415], [5.083315, 8.486953, 2.434087], [3.624583, 2.153029, 3.170551], [5.068908, 4.640063, 3.718962], [3.624583, 6.981566, 4.358887], [5.079337, 2.649477, 5.577799], [5.076389, 7.526184, 16.389082], [3.624583, 1.279501, 15.788323], [5.075717, 3.65365, 15.065703], [3.624583, 6.081604, 14.31981], [5.075751, -0.18676, 13.686746], [3.624583, 2.221879, 13.024031], [5.076212, 4.636176, 12.294453], [3.624583, 7.05623, 11.615886], [5.075917, 0.766365, 10.95666], [3.624583, 3.188889, 10.278894], [5.075957, 5.601949, 9.547925], [3.624583, 8.009437, 8.887004], [5.076312, 1.74284, 8.254923], [3.624583, 4.169238, 7.505338], [5.075947, 6.543415, 6.781805], [3.624583, 0.300599, 6.191954], [6.52775, 5.169683, 16.994875], [7.978381, 0.8672, 18.221068], [6.526532, 3.197642, 18.875412], [7.978381, 5.680709, 19.411264], [6.527362, -0.647601, 20.140403], [7.978381, 1.763174, 20.933145], [6.537326, 4.208438, 21.540584], [7.978381, 6.650695, 22.168465], [6.536102, 1.214705, 0.417754], [7.978381, 3.623001, 1.046021], [6.535307, 6.067238, 1.659026], [7.978381, 8.485805, 2.439302], [6.53539, 2.180045, 3.145975], [7.978381, 4.63094, 3.686521], [6.529362, 6.967415, 4.358182], [7.978381, 2.659617, 5.573917], [7.978381, 7.527825, 16.394933], [6.528123, 1.27987, 15.789224], [7.978381, 3.65345, 15.06306], [6.527245, 6.082094, 14.321291], [7.978381, -0.186988, 13.687866], [6.526959, 2.220991, 13.023442], [7.978381, 4.636386, 12.294206], [6.527089, 7.057015, 11.616452], [7.978381, 0.766911, 10.955238], [6.527778, 3.188016, 10.278236], [7.978381, 5.602729, 9.548935], [6.527469, 8.010227, 8.885135], [7.978381, 1.743735, 8.250077], [6.526828, 4.171, 7.507035], [7.978381, 6.542444, 6.78289], [6.52934, 0.299161, 6.182647]]}}, {"cell": "Σ9(221) tilt boundary with one Pd", "site": "in place of one Ag, 0.1 Å from site 6, with like sites only 2.90 Å apart, 11 neighbours at 2.82–2.91 Å and the next at 4.06", "energy_from_the_grain_eV": 0.054, "k_mesh": [4, 4, 2], "energy_eV": -729356.0308482277, "stress_GPa": [[1.0352, -0.0, -0.0], [-0.0, 0.0542, -0.0377], [-0.0, -0.0377, -0.012]], "total_site_moment_bohr_magnetons": 0.0, "start_made_by": "relaxation in the learned potential PET-OMat", "start_angstrom": {"symbols": ["Ag", "Ag", "Ag", "Ag", "Pd", "Ag", "Ag", "Ag", "Ag", "Ag", "Ag", "Ag", "Ag", "Ag", "Ag", "Ag", "Ag", "Ag", "Ag", "Ag", "Ag", "Ag", "Ag", "Ag", "Ag", "Ag", "Ag", "Ag", "Ag", "Ag", "Ag", "Ag", "Ag", "Ag", "Ag", "Ag", "Ag", "Ag", "Ag", "Ag", "Ag", "Ag", "Ag", "Ag", "Ag", "Ag", "Ag", "Ag", "Ag", "Ag", "Ag", "Ag", "Ag", "Ag", "Ag", "Ag", "Ag", "Ag", "Ag", "Ag", "Ag", "Ag", "Ag", "Ag", "Ag", "Ag", "Ag", "Ag", "Ag", "Ag", "Ag", "Ag", "Ag", "Ag", "Ag", "Ag", "Ag", "Ag", "Ag", "Ag", "Ag", "Ag", "Ag", "Ag", "Ag", "Ag", "Ag", "Ag", "Ag", "Ag", "Ag", "Ag", "Ag", "Ag", "Ag", "Ag"], "cell": [[8.707596, 0.0, 0.0], [0.0, 8.707596, 0.0], [0.0, -0.87076, 22.539511]], "positions": [[0.722051, 5.163751, 16.981909], [2.156304, 0.817898, 18.23865], [0.722051, 3.19369, 18.858751], [2.157112, 5.719043, 19.387071], [0.722051, -0.636662, 20.190052], [2.166466, 1.743198, 20.914046], [0.722051, 4.216628, 21.509086], [2.166547, 6.642221, 22.152299], [0.722051, 1.181331, 0.396938], [2.173869, 3.618008, 1.045613], [0.722051, 6.079662, 1.652447], [2.172589, 8.487334, 2.436785], [0.722051, 2.157164, 3.158406], [2.173484, 4.638464, 3.705328], [0.722051, 6.974465, 4.358416], [2.171079, 2.663449, 5.583314], [2.173258, 7.518539, 16.384591], [0.722051, 1.281097, 15.80552], [2.173462, 3.649553, 15.062694], [0.722051, 6.080945, 14.315171], [2.173533, -0.182049, 13.694179], [0.722051, 2.220797, 13.026973], [2.173678, 4.6367, 12.294784], [0.722051, 7.061693, 11.619437], [2.173446, 0.769703, 10.959776], [0.722051, 3.191026, 10.280987], [2.173656, 5.60857, 9.553556], [0.722051, 8.014498, 8.887882], [2.173486, 1.747207, 8.255639], [0.722051, 4.17808, 7.5148], [2.173469, 6.549601, 6.784578], [0.722051, 0.305314, 6.186034], [3.623431, 5.164958, 16.989053], [5.075849, 0.852489, 18.225436], [3.612778, 3.188747, 18.862011], [5.075849, 5.678605, 19.394859], [3.614506, -0.653263, 20.150416], [5.075849, 1.753037, 20.916364], [3.618493, 4.216598, 21.509331], [5.075849, 6.637558, 22.157986], [3.626484, 1.190751, 0.415304], [5.075849, 3.622651, 1.045646], [3.621892, 6.08515, 1.649838], [5.075849, 8.48612, 2.438987], [3.624152, 2.157491, 3.171251], [5.075849, 4.640238, 3.702554], [3.624343, 6.973397, 4.360012], [5.075849, 2.666552, 5.584985], [5.075849, 7.522398, 16.393137], [3.620808, 1.28175, 15.810631], [5.075849, 3.648972, 15.063303], [3.625306, 6.081702, 14.318848], [5.075849, -0.182103, 13.698413], [3.624806, 2.220351, 13.028759], [5.075849, 4.637209, 12.296317], [3.625218, 7.061892, 11.621483], [5.075849, 0.769179, 10.961344], [3.624951, 3.19081, 10.281916], [5.075849, 5.608424, 9.554442], [3.624554, 8.015545, 8.888277], [5.075849, 1.746992, 8.256666], [3.624476, 4.177432, 7.514378], [5.075849, 6.550269, 6.785871], [3.624613, 0.307304, 6.184422], [6.528267, 5.164958, 16.989053], [7.995394, 0.817898, 18.23865], [6.53892, 3.188747, 18.862011], [7.994586, 5.719043, 19.387071], [6.537192, -0.653263, 20.150416], [7.985232, 1.743198, 20.914046], [6.533205, 4.216598, 21.509331], [7.985151, 6.642221, 22.152299], [6.525214, 1.190751, 0.415304], [7.977829, 3.618008, 1.045613], [6.529806, 6.08515, 1.649838], [7.97911, 8.487334, 2.436785], [6.527546, 2.157491, 3.171251], [7.978215, 4.638464, 3.705328], [6.527356, 6.973397, 4.360012], [7.98062, 2.663449, 5.583314], [7.97844, 7.518539, 16.384591], [6.53089, 1.28175, 15.810631], [7.978236, 3.649553, 15.062694], [6.526392, 6.081702, 14.318848], [7.978166, -0.182049, 13.694179], [6.526892, 2.220351, 13.028759], [7.97802, 4.6367, 12.294784], [6.52648, 7.061892, 11.621483], [7.978253, 0.769703, 10.959776], [6.526747, 3.19081, 10.281916], [7.978042, 5.60857, 9.553556], [6.527145, 8.015545, 8.888277], [7.978212, 1.747207, 8.255639], [6.527222, 4.177432, 7.514378], [7.978229, 6.549601, 6.784578], [6.527085, 0.307304, 6.184422]]}, "relaxed_by_dft_angstrom": {"symbols": ["Ag", "Ag", "Ag", "Ag", "Pd", "Ag", "Ag", "Ag", "Ag", "Ag", "Ag", "Ag", "Ag", "Ag", "Ag", "Ag", "Ag", "Ag", "Ag", "Ag", "Ag", "Ag", "Ag", "Ag", "Ag", "Ag", "Ag", "Ag", "Ag", "Ag", "Ag", "Ag", "Ag", "Ag", "Ag", "Ag", "Ag", "Ag", "Ag", "Ag", "Ag", "Ag", "Ag", "Ag", "Ag", "Ag", "Ag", "Ag", "Ag", "Ag", "Ag", "Ag", "Ag", "Ag", "Ag", "Ag", "Ag", "Ag", "Ag", "Ag", "Ag", "Ag", "Ag", "Ag", "Ag", "Ag", "Ag", "Ag", "Ag", "Ag", "Ag", "Ag", "Ag", "Ag", "Ag", "Ag", "Ag", "Ag", "Ag", "Ag", "Ag", "Ag", "Ag", "Ag", "Ag", "Ag", "Ag", "Ag", "Ag", "Ag", "Ag", "Ag", "Ag", "Ag", "Ag", "Ag"], "cell": [[8.707596, 0.0, 0.0], [0.0, 8.707596, 0.0], [0.0, -0.87076, 22.539511]], "positions": [[0.722051, 5.163751, 16.981909], [2.156304, 0.817898, 18.23865], [0.722051, 3.19369, 18.858751], [2.157112, 5.719043, 19.387071], [0.722051, -0.636662, 20.190052], [2.166466, 1.743198, 20.914046], [0.722051, 4.216628, 21.509086], [2.166547, 6.642221, 22.152299], [0.722051, 1.181331, 0.396938], [2.173869, 3.618008, 1.045613], [0.722051, 6.079662, 1.652447], [2.172589, 8.487334, 2.436785], [0.722051, 2.157164, 3.158406], [2.173484, 4.638464, 3.705328], [0.722051, 6.974465, 4.358416], [2.171079, 2.663449, 5.583314], [2.173258, 7.518539, 16.384591], [0.722051, 1.281097, 15.80552], [2.173462, 3.649553, 15.062694], [0.722051, 6.080945, 14.315171], [2.173533, -0.182049, 13.694179], [0.722051, 2.220797, 13.026973], [2.173678, 4.6367, 12.294784], [0.722051, 7.061693, 11.619437], [2.173446, 0.769703, 10.959776], [0.722051, 3.191026, 10.280987], [2.173656, 5.60857, 9.553556], [0.722051, 8.014498, 8.887882], [2.173486, 1.747207, 8.255639], [0.722051, 4.17808, 7.5148], [2.173469, 6.549601, 6.784578], [0.722051, 0.305314, 6.186034], [3.623431, 5.164958, 16.989053], [5.075849, 0.852489, 18.225436], [3.612778, 3.188747, 18.862011], [5.075849, 5.678605, 19.394859], [3.614506, -0.653263, 20.150416], [5.075849, 1.753037, 20.916364], [3.618493, 4.216598, 21.509331], [5.075849, 6.637558, 22.157986], [3.626484, 1.190751, 0.415304], [5.075849, 3.622651, 1.045646], [3.621892, 6.08515, 1.649838], [5.075849, 8.48612, 2.438987], [3.624152, 2.157491, 3.171251], [5.075849, 4.640238, 3.702554], [3.624343, 6.973397, 4.360012], [5.075849, 2.666552, 5.584985], [5.075849, 7.522398, 16.393137], [3.620808, 1.28175, 15.810631], [5.075849, 3.648972, 15.063303], [3.625306, 6.081702, 14.318848], [5.075849, -0.182103, 13.698413], [3.624806, 2.220351, 13.028759], [5.075849, 4.637209, 12.296317], [3.625218, 7.061892, 11.621483], [5.075849, 0.769179, 10.961344], [3.624951, 3.19081, 10.281916], [5.075849, 5.608424, 9.554442], [3.624554, 8.015545, 8.888277], [5.075849, 1.746992, 8.256666], [3.624476, 4.177432, 7.514378], [5.075849, 6.550269, 6.785871], [3.624613, 0.307304, 6.184422], [6.528267, 5.164958, 16.989053], [7.995394, 0.817898, 18.23865], [6.53892, 3.188747, 18.862011], [7.994586, 5.719043, 19.387071], [6.537192, -0.653263, 20.150416], [7.985232, 1.743198, 20.914046], [6.533205, 4.216598, 21.509331], [7.985151, 6.642221, 22.152299], [6.525214, 1.190751, 0.415304], [7.977829, 3.618008, 1.045613], [6.529806, 6.08515, 1.649838], [7.97911, 8.487334, 2.436785], [6.527546, 2.157491, 3.171251], [7.978215, 4.638464, 3.705328], [6.527356, 6.973397, 4.360012], [7.98062, 2.663449, 5.583314], [7.97844, 7.518539, 16.384591], [6.53089, 1.28175, 15.810631], [7.978236, 3.649553, 15.062694], [6.526392, 6.081702, 14.318848], [7.978166, -0.182049, 13.694179], [6.526892, 2.220351, 13.028759], [7.97802, 4.6367, 12.294784], [6.52648, 7.061892, 11.621483], [7.978253, 0.769703, 10.959776], [6.526747, 3.19081, 10.281916], [7.978042, 5.60857, 9.553556], [6.527145, 8.015545, 8.888277], [7.978212, 1.747207, 8.255639], [6.527222, 4.177432, 7.514378], [7.978229, 6.549601, 6.784578], [6.527085, 0.307304, 6.184422]]}}, {"cell": "clean Σ5(100) twist boundary", "dft_version": "0.2.0", "k_mesh": [4, 4, 2], "energy_eV": -760389.0121489483, "stress_GPa": [[1.06, -0.0286, 0.0035], [-0.0286, 1.1029, 0.0017], [0.0035, 0.0017, 0.3469]], "total_site_moment_bohr_magnetons": 0.0, "start_made_by": "relaxation in the learned potential PET-OMat", "start_angstrom": {"symbols": ["Ag", "Ag", "Ag", "Ag", "Ag", "Ag", "Ag", "Ag", "Ag", "Ag", "Ag", "Ag", "Ag", "Ag", "Ag", "Ag", "Ag", "Ag", "Ag", "Ag", "Ag", "Ag", "Ag", "Ag", "Ag", "Ag", "Ag", "Ag", "Ag", "Ag", "Ag", "Ag", "Ag", "Ag", "Ag", "Ag", "Ag", "Ag", "Ag", "Ag", "Ag", "Ag", "Ag", "Ag", "Ag", "Ag", "Ag", "Ag", "Ag", "Ag", "Ag", "Ag", "Ag", "Ag", "Ag", "Ag", "Ag", "Ag", "Ag", "Ag", "Ag", "Ag", "Ag", "Ag", "Ag", "Ag", "Ag", "Ag", "Ag", "Ag", "Ag", "Ag", "Ag", "Ag", "Ag", "Ag", "Ag", "Ag", "Ag", "Ag", "Ag", "Ag", "Ag", "Ag", "Ag", "Ag", "Ag", "Ag", "Ag", "Ag", "Ag", "Ag", "Ag", "Ag", "Ag", "Ag", "Ag", "Ag", "Ag", "Ag"], "cell": [[8.707596, -2.902532, 0.0], [2.902532, 8.707596, 0.0], [2.322026, 1.161013, 21.199068]], "positions": [[11.021211, 4.079211, 16.88076], [5.206446, 4.1582, 17.155065], [5.296016, 6.994522, 17.153913], [2.237293, 1.16633, 17.154943], [11.03289, 1.100667, 17.155405], [12.455213, 5.500447, 19.139728], [6.668747, 5.534104, 19.210138], [9.589259, 2.657854, 19.149111], [3.795747, 2.606174, 19.139265], [3.732892, 5.552141, 19.139755], [-0.008127, 0.016319, 0.010571], [8.709951, 0.014754, 0.010355], [8.705249, 2.922838, 0.026208], [5.210651, 4.075877, 21.194002], [2.883923, 5.822948, 0.010787], [1.460686, 1.498269, 2.080482], [10.183007, 1.446574, 2.080454], [10.120153, 4.392542, 2.080945], [4.32664, 4.340861, 2.071099], [7.247153, 1.464612, 2.010072], [2.894688, 2.919504, 4.33945], [2.883009, 5.898048, 4.064805], [11.678606, 5.832385, 4.065267], [8.619883, 0.004194, 4.066297], [8.709453, 2.840515, 4.065145], [4.288993, 7.327638, 14.664679], [9.570921, -0.274099, 14.938984], [9.044216, 3.734495, 14.664339], [11.366513, 2.102775, 14.664801], [4.868726, 3.152712, 14.665831], [9.279566, 1.719918, 12.680479], [2.859581, 2.92118, 12.670633], [11.018485, 4.080808, 12.609606], [4.670999, 5.236505, 12.680016], [12.765568, 6.440314, 12.679989], [11.311748, 2.048092, 10.610105], [4.931215, 3.218429, 10.609889], [4.352328, 7.274881, 10.625742], [9.563571, -0.276166, 10.594468], [8.984685, 3.780286, 10.610321], [4.636334, 5.278797, 8.539731], [1.150331, 0.558401, 8.540221], [9.2449, 1.762211, 8.540194], [2.897414, 2.917907, 8.610604], [11.056318, 4.077535, 8.549577], [9.626907, -0.328923, 6.555531], [9.047174, 3.846004, 6.554378], [2.549387, 4.89594, 6.555409], [4.871683, 3.26422, 6.555871], [4.344979, 7.272814, 6.281226], [5.216147, 1.176679, 16.88076], [11.01151, 7.060732, 17.155065], [8.198548, 1.189458, 17.153913], [8.042357, 4.068862, 17.154943], [8.130358, 6.905731, 17.155405], [6.650149, 2.597915, 19.139728], [9.571279, -0.27096, 19.210138], [6.686728, 8.462918, 19.149111], [9.600811, 5.508705, 19.139265], [6.635424, -0.252923, 19.139755], [5.796937, 2.918851, 0.010571], [5.807419, 5.819818, 0.010355], [2.900185, 0.020306, 0.026208], [11.015715, 6.978409, 21.194002], [5.786455, 0.017884, 0.010787], [7.26575, 4.400801, 2.080482], [7.280476, 7.251638, 2.080454], [4.315089, 1.49001, 2.080945], [7.229172, -1.464203, 2.071099], [4.344621, 7.269675, 2.010072], [8.699752, 5.822036, 4.33945], [5.785541, 0.092984, 4.064805], [5.873543, 2.929853, 4.065267], [5.717351, 5.809258, 4.066297], [2.904389, -0.062016, 4.065145], [7.191525, 1.522574, 14.664679], [6.668389, 5.530965, 14.938984], [3.239152, 0.831964, 14.664339], [8.463981, 7.907839, 14.664801], [10.673789, 6.055243, 14.665831], [6.377034, 7.524982, 12.680479], [8.664645, 5.823712, 12.670633], [5.213421, 1.178276, 12.609606], [7.573531, -0.568559, 12.680016], [6.960504, 3.537782, 12.679989], [5.506684, -0.85444, 10.610105], [10.736278, 6.120961, 10.609889], [7.25486, 1.469817, 10.625742], [6.661039, 5.528898, 10.594468], [3.179621, 0.877754, 10.610321], [7.538866, -0.526266, 8.539731], [6.955395, 3.460933, 8.540221], [6.342368, 7.567275, 8.540194], [8.702478, 5.820439, 8.610604], [5.251254, 1.175003, 8.549577], [6.724375, 5.476141, 6.555531], [3.24211, 0.943472, 6.554378], [5.451919, -0.909124, 6.555409], [10.676747, 6.166752, 6.555871], [7.247511, 1.46775, 6.281226]]}, "relaxed_by_dft_angstrom": {"symbols": ["Ag", "Ag", "Ag", "Ag", "Ag", "Ag", "Ag", "Ag", "Ag", "Ag", "Ag", "Ag", "Ag", "Ag", "Ag", "Ag", "Ag", "Ag", "Ag", "Ag", "Ag", "Ag", "Ag", "Ag", "Ag", "Ag", "Ag", "Ag", "Ag", "Ag", "Ag", "Ag", "Ag", "Ag", "Ag", "Ag", "Ag", "Ag", "Ag", "Ag", "Ag", "Ag", "Ag", "Ag", "Ag", "Ag", "Ag", "Ag", "Ag", "Ag", "Ag", "Ag", "Ag", "Ag", "Ag", "Ag", "Ag", "Ag", "Ag", "Ag", "Ag", "Ag", "Ag", "Ag", "Ag", "Ag", "Ag", "Ag", "Ag", "Ag", "Ag", "Ag", "Ag", "Ag", "Ag", "Ag", "Ag", "Ag", "Ag", "Ag", "Ag", "Ag", "Ag", "Ag", "Ag", "Ag", "Ag", "Ag", "Ag", "Ag", "Ag", "Ag", "Ag", "Ag", "Ag", "Ag", "Ag", "Ag", "Ag", "Ag"], "cell": [[8.707596, -2.902532, 0.0], [2.902532, 8.707596, 0.0], [2.322026, 1.161013, 21.199068]], "positions": [[11.021211, 4.079211, 16.88076], [5.206446, 4.1582, 17.155065], [5.296016, 6.994522, 17.153913], [2.237293, 1.16633, 17.154943], [11.03289, 1.100667, 17.155405], [12.455213, 5.500447, 19.139728], [6.668747, 5.534104, 19.210138], [9.58926, 2.657854, 19.149111], [3.795747, 2.606173, 19.139265], [3.732892, 5.552141, 19.139755], [-0.008127, 0.016319, 0.010571], [8.709951, 0.014754, 0.010355], [8.705249, 2.922838, 0.026208], [5.210651, 4.075877, 21.194002], [2.883923, 5.822948, 0.010787], [1.460686, 1.498269, 2.080482], [10.183007, 1.446574, 2.080455], [10.120153, 4.392542, 2.080945], [4.32664, 4.340861, 2.071099], [7.247153, 1.464611, 2.010072], [2.894688, 2.919504, 4.33945], [2.883009, 5.898048, 4.064805], [11.678607, 5.832385, 4.065267], [8.619883, 0.004194, 4.066297], [8.709453, 2.840515, 4.065145], [4.288993, 7.327638, 14.664679], [9.570921, -0.274099, 14.938984], [9.044217, 3.734495, 14.664339], [11.366513, 2.102775, 14.664801], [4.868726, 3.152711, 14.665831], [9.279566, 1.719918, 12.680479], [2.859581, 2.92118, 12.670633], [11.018485, 4.080808, 12.609606], [4.670999, 5.236505, 12.680016], [12.765568, 6.440314, 12.679989], [11.311748, 2.048092, 10.610105], [4.931215, 3.218429, 10.609889], [4.352328, 7.274881, 10.625742], [9.563571, -0.276166, 10.594468], [8.984685, 3.780286, 10.610321], [4.636334, 5.278797, 8.539731], [1.150331, 0.558401, 8.540221], [9.2449, 1.762211, 8.540194], [2.897414, 2.917907, 8.610604], [11.056318, 4.077535, 8.549577], [9.626907, -0.328923, 6.555531], [9.047174, 3.846004, 6.554379], [2.549387, 4.89594, 6.555409], [4.871683, 3.26422, 6.555871], [4.344979, 7.272814, 6.281226], [5.216147, 1.176679, 16.88076], [11.01151, 7.060732, 17.155065], [8.198548, 1.189458, 17.153913], [8.042357, 4.068862, 17.154943], [8.130358, 6.905731, 17.155405], [6.650149, 2.597915, 19.139728], [9.571279, -0.27096, 19.210138], [6.686728, 8.462918, 19.149111], [9.600811, 5.508705, 19.139265], [6.635424, -0.252923, 19.139755], [5.796937, 2.918851, 0.010571], [5.807419, 5.819818, 0.010355], [2.900185, 0.020306, 0.026208], [11.015715, 6.978409, 21.194002], [5.786455, 0.017884, 0.010787], [7.26575, 4.400801, 2.080482], [7.280475, 7.251638, 2.080455], [4.315089, 1.49001, 2.080945], [7.229172, -1.464203, 2.071099], [4.344621, 7.269675, 2.010072], [8.699752, 5.822036, 4.33945], [5.785541, 0.092984, 4.064805], [5.873543, 2.929853, 4.065267], [5.717351, 5.809258, 4.066297], [2.904389, -0.062017, 4.065145], [7.191525, 1.522574, 14.664679], [6.668389, 5.530965, 14.938984], [3.239153, 0.831963, 14.664339], [8.463981, 7.907839, 14.664801], [10.67379, 6.055243, 14.665831], [6.377034, 7.524982, 12.680479], [8.664645, 5.823712, 12.670633], [5.213421, 1.178276, 12.609606], [7.573531, -0.568559, 12.680016], [6.960504, 3.537782, 12.679989], [5.506684, -0.85444, 10.610105], [10.736279, 6.120961, 10.609889], [7.25486, 1.469817, 10.625742], [6.661039, 5.528898, 10.594468], [3.179621, 0.877754, 10.610321], [7.538866, -0.526267, 8.539731], [6.955395, 3.460933, 8.540221], [6.342368, 7.567275, 8.540194], [8.702478, 5.820439, 8.610604], [5.251254, 1.175003, 8.549577], [6.724375, 5.476141, 6.555531], [3.24211, 0.943472, 6.554379], [5.451919, -0.909124, 6.555409], [10.676747, 6.166752, 6.555871], [7.247511, 1.46775, 6.281226]]}}, {"cell": "Σ5(100) twist boundary with one Pd", "site": "in place of one Ag, 0.0 Å from site 4, 12 neighbours at 2.84–2.91 Å and the next at 4.06", "energy_from_the_grain_eV": 0.0, "k_mesh": [4, 4, 2], "energy_eV": -759771.1314347002, "stress_GPa": [[1.2282, -0.0296, -0.0122], [-0.0296, 1.2705, -0.0077], [-0.0122, -0.0077, 0.4917]], "total_site_moment_bohr_magnetons": 0.0, "start_made_by": "relaxation in the learned potential PET-OMat", "start_angstrom": {"symbols": ["Ag", "Ag", "Ag", "Ag", "Ag", "Ag", "Ag", "Ag", "Ag", "Ag", "Ag", "Ag", "Ag", "Ag", "Ag", "Ag", "Ag", "Ag", "Ag", "Ag", "Ag", "Ag", "Ag", "Ag", "Ag", "Ag", "Ag", "Ag", "Ag", "Ag", "Ag", "Ag", "Ag", "Ag", "Ag", "Ag", "Ag", "Ag", "Ag", "Ag", "Ag", "Ag", "Ag", "Ag", "Ag", "Ag", "Ag", "Ag", "Ag", "Ag", "Ag", "Ag", "Ag", "Ag", "Ag", "Ag", "Ag", "Ag", "Ag", "Ag", "Ag", "Ag", "Ag", "Ag", "Ag", "Ag", "Ag", "Ag", "Ag", "Ag", "Ag", "Ag", "Ag", "Ag", "Ag", "Ag", "Ag", "Ag", "Ag", "Ag", "Ag", "Ag", "Ag", "Ag", "Ag", "Ag", "Ag", "Ag", "Ag", "Ag", "Ag", "Ag", "Ag", "Pd", "Ag", "Ag", "Ag", "Ag", "Ag", "Ag"], "cell": [[8.707596, -2.902532, 0.0], [2.902532, 8.707596, 0.0], [2.322026, 1.161013, 21.199068]], "positions": [[11.023686, 4.085633, 16.882807], [5.208427, 4.168623, 17.153239], [5.29941, 7.007927, 17.153519], [2.243041, 1.180726, 17.158149], [11.034451, 1.113554, 17.158446], [12.459636, 5.512304, 19.144159], [6.66971, 5.545489, 19.215191], [9.591237, 2.668485, 19.155488], [3.799202, 2.61874, 19.144343], [3.736507, 5.563877, 19.143699], [-0.00608, 0.028513, 0.019043], [8.711509, 0.026375, 0.018105], [8.709123, 2.9345, 0.034889], [5.213153, 4.086406, 21.201093], [2.887393, 5.834904, 0.018561], [1.460325, 1.509911, 2.089158], [10.186821, 1.459689, 2.088849], [10.1252, 4.405866, 2.094265], [4.331252, 4.350083, 2.079997], [7.248538, 1.474994, 2.02178], [2.89612, 2.925224, 4.347959], [2.889884, 5.909095, 4.075735], [11.679004, 5.85305, 4.088117], [8.620261, 0.021959, 4.07424], [8.718884, 2.852121, 4.083651], [4.287396, 7.319593, 14.660252], [9.57084, -0.274971, 14.935766], [9.041659, 3.725328, 14.668734], [11.363849, 2.097387, 14.658484], [4.867118, 3.150349, 14.662722], [9.275338, 1.719443, 12.670572], [2.857438, 2.916013, 12.66602], [11.011164, 4.077641, 12.606479], [4.671228, 5.23551, 12.670967], [12.762215, 6.431406, 12.672532], [11.300396, 2.043727, 10.605811], [4.929647, 3.223653, 10.606303], [4.351242, 7.270824, 10.62474], [9.562396, -0.290312, 10.590851], [8.976716, 3.788311, 10.598965], [4.615632, 5.294119, 8.540129], [1.170136, 0.534696, 8.540494], [9.225043, 1.737055, 8.539459], [2.895896, 2.914738, 8.607558], [11.025671, 4.07688, 8.559962], [9.624071, -0.362756, 6.558173], [9.016051, 3.852959, 6.583088], [2.521449, 4.894047, 6.557955], [4.871974, 3.286066, 6.561904], [4.345192, 7.272165, 6.290223], [5.218758, 1.185262, 16.879836], [11.015512, 7.070622, 17.15624], [8.202097, 1.203125, 17.152049], [8.046836, 4.083487, 17.161535], [8.133081, 6.917952, 17.16175], [6.652615, 2.608548, 19.143493], [9.57303, -0.259447, 19.21443], [6.689438, 8.474787, 19.154841], [9.605418, 5.520516, 19.146102], [6.639922, -0.241261, 19.14366], [5.799482, 2.929177, 0.018022], [5.81096, 5.830105, 0.018112], [2.902343, 0.030041, 0.034268], [11.019014, 6.989973, 21.203063], [5.788304, 0.028251, 0.019516], [7.270346, 4.409516, 2.092812], [7.281299, 7.259712, 2.09384], [4.316499, 1.497799, 2.090369], [7.228757, -1.451588, 2.085191], [4.345956, 7.279703, 2.02141], [8.701138, 5.828857, 4.348801], [5.776687, 0.101321, 4.089431], [5.877055, 2.934523, 4.074527], [5.720798, 5.810817, 4.086165], [2.897998, -0.054725, 4.072071], [7.189854, 1.516045, 14.659214], [6.668535, 5.531519, 14.939564], [3.235818, 0.827087, 14.662154], [8.462088, 7.905873, 14.664588], [10.673585, 6.050787, 14.669648], [6.379675, 7.522752, 12.676853], [8.663623, 5.820035, 12.678189], [5.21474, 1.172289, 12.602192], [7.573256, -0.576808, 12.677284], [6.959318, 3.538089, 12.678458], [5.513534, -0.867599, 10.599914], [10.72413, 6.110247, 10.598731], [7.25496, 1.466867, 10.62458], [6.671358, 5.532581, 10.5855], [3.188155, 0.874578, 10.605758], [7.53404, -0.56017, 8.549481], [6.958789, 3.487658, 8.550238], [6.372874, 7.558272, 8.550037], [8.700559, 5.817634, 8.621314], [5.270565, 1.190735, 8.550294], [6.73407, 5.501009, 6.581081], [3.269377, 0.938584, 6.559989], [5.482199, -0.923397, 6.582435], [10.665009, 6.130402, 6.58541], [7.248163, 1.46794, 6.290446]]}, "relaxed_by_dft_angstrom": {"symbols": ["Ag", "Ag", "Ag", "Ag", "Ag", "Ag", "Ag", "Ag", "Ag", "Ag", "Ag", "Ag", "Ag", "Ag", "Ag", "Ag", "Ag", "Ag", "Ag", "Ag", "Ag", "Ag", "Ag", "Ag", "Ag", "Ag", "Ag", "Ag", "Ag", "Ag", "Ag", "Ag", "Ag", "Ag", "Ag", "Ag", "Ag", "Ag", "Ag", "Ag", "Ag", "Ag", "Ag", "Ag", "Ag", "Ag", "Ag", "Ag", "Ag", "Ag", "Ag", "Ag", "Ag", "Ag", "Ag", "Ag", "Ag", "Ag", "Ag", "Ag", "Ag", "Ag", "Ag", "Ag", "Ag", "Ag", "Ag", "Ag", "Ag", "Ag", "Ag", "Ag", "Ag", "Ag", "Ag", "Ag", "Ag", "Ag", "Ag", "Ag", "Ag", "Ag", "Ag", "Ag", "Ag", "Ag", "Ag", "Ag", "Ag", "Ag", "Ag", "Ag", "Ag", "Pd", "Ag", "Ag", "Ag", "Ag", "Ag", "Ag"], "cell": [[8.707596, -2.902532, 0.0], [2.902532, 8.707596, 0.0], [2.322026, 1.161013, 21.199068]], "positions": [[11.023686, 4.085633, 16.882807], [5.208427, 4.168623, 17.153239], [5.29941, 7.007927, 17.153519], [2.243041, 1.180726, 17.158149], [11.034451, 1.113554, 17.158446], [12.459636, 5.512304, 19.144159], [6.66971, 5.545489, 19.215191], [9.591237, 2.668485, 19.155488], [3.799202, 2.61874, 19.144343], [3.736507, 5.563877, 19.143699], [-0.00608, 0.028513, 0.019043], [8.711509, 0.026375, 0.018105], [8.709123, 2.9345, 0.034889], [5.213153, 4.086406, 21.201093], [2.887393, 5.834904, 0.018561], [1.460325, 1.509911, 2.089158], [10.186821, 1.459689, 2.088849], [10.1252, 4.405866, 2.094265], [4.331252, 4.350083, 2.079997], [7.248538, 1.474994, 2.02178], [2.89612, 2.925224, 4.347959], [2.889884, 5.909095, 4.075735], [11.679004, 5.85305, 4.088117], [8.620261, 0.021959, 4.07424], [8.718884, 2.852121, 4.083651], [4.287396, 7.319593, 14.660252], [9.57084, -0.274971, 14.935766], [9.041659, 3.725328, 14.668734], [11.363849, 2.097387, 14.658484], [4.867118, 3.150349, 14.662722], [9.275338, 1.719443, 12.670572], [2.857438, 2.916013, 12.66602], [11.011164, 4.077641, 12.606479], [4.671228, 5.23551, 12.670967], [12.762215, 6.431406, 12.672532], [11.300396, 2.043727, 10.605811], [4.929647, 3.223653, 10.606303], [4.351242, 7.270824, 10.62474], [9.562396, -0.290312, 10.590851], [8.976716, 3.788311, 10.598965], [4.615632, 5.294119, 8.540129], [1.170136, 0.534696, 8.540494], [9.225043, 1.737055, 8.539459], [2.895896, 2.914738, 8.607558], [11.025671, 4.07688, 8.559962], [9.624071, -0.362756, 6.558173], [9.016051, 3.852959, 6.583088], [2.521449, 4.894047, 6.557955], [4.871974, 3.286066, 6.561904], [4.345192, 7.272165, 6.290223], [5.218758, 1.185262, 16.879836], [11.015512, 7.070622, 17.15624], [8.202097, 1.203125, 17.152049], [8.046836, 4.083487, 17.161535], [8.133081, 6.917952, 17.16175], [6.652615, 2.608548, 19.143493], [9.57303, -0.259447, 19.21443], [6.689438, 8.474787, 19.154841], [9.605418, 5.520516, 19.146102], [6.639922, -0.241261, 19.14366], [5.799482, 2.929177, 0.018022], [5.81096, 5.830105, 0.018112], [2.902343, 0.030041, 0.034268], [11.019014, 6.989973, 21.203063], [5.788304, 0.028251, 0.019516], [7.270346, 4.409516, 2.092812], [7.281299, 7.259712, 2.09384], [4.316499, 1.497799, 2.090369], [7.228757, -1.451588, 2.085191], [4.345956, 7.279703, 2.02141], [8.701138, 5.828857, 4.348801], [5.776687, 0.101321, 4.089431], [5.877055, 2.934523, 4.074527], [5.720798, 5.810817, 4.086165], [2.897998, -0.054725, 4.072071], [7.189854, 1.516045, 14.659214], [6.668535, 5.531519, 14.939564], [3.235818, 0.827087, 14.662154], [8.462088, 7.905873, 14.664588], [10.673585, 6.050787, 14.669648], [6.379675, 7.522752, 12.676853], [8.663623, 5.820035, 12.678189], [5.21474, 1.172289, 12.602192], [7.573256, -0.576808, 12.677284], [6.959318, 3.538089, 12.678458], [5.513534, -0.867599, 10.599914], [10.72413, 6.110247, 10.598731], [7.25496, 1.466867, 10.62458], [6.671358, 5.532581, 10.5855], [3.188155, 0.874578, 10.605758], [7.53404, -0.56017, 8.549481], [6.958789, 3.487658, 8.550238], [6.372874, 7.558272, 8.550037], [8.700559, 5.817634, 8.621314], [5.270565, 1.190735, 8.550294], [6.73407, 5.501009, 6.581081], [3.269377, 0.938584, 6.559989], [5.482199, -0.923397, 6.582435], [10.665009, 6.130402, 6.58541], [7.248163, 1.46794, 6.290446]]}}, {"cell": "Σ5(100) twist boundary with one Pd", "site": "in place of one Ag, 0.0 Å from site 3, with like sites only 2.85 Å apart, 12 neighbours at 2.82–3.01 Å and the next at 4.05", "energy_from_the_grain_eV": 0.018, "k_mesh": [4, 4, 2], "energy_eV": -759771.1131513541, "stress_GPa": [[1.2262, -0.035, -0.0417], [-0.035, 1.2723, 0.0086], [-0.0417, 0.0086, 0.5014]], "total_site_moment_bohr_magnetons": 0.0, "start_made_by": "relaxation in the learned potential PET-OMat", "start_angstrom": {"symbols": ["Ag", "Ag", "Ag", "Ag", "Ag", "Ag", "Ag", "Ag", "Ag", "Ag", "Ag", "Ag", "Ag", "Ag", "Ag", "Ag", "Ag", "Ag", "Ag", "Ag", "Ag", "Ag", "Ag", "Ag", "Ag", "Ag", "Ag", "Ag", "Ag", "Ag", "Ag", "Ag", "Ag", "Ag", "Ag", "Ag", "Ag", "Ag", "Ag", "Ag", "Ag", "Ag", "Ag", "Ag", "Ag", "Ag", "Ag", "Ag", "Ag", "Ag", "Ag", "Ag", "Ag", "Ag", "Ag", "Ag", "Ag", "Ag", "Ag", "Ag", "Ag", "Ag", "Ag", "Ag", "Ag", "Ag", "Ag", "Ag", "Ag", "Ag", "Ag", "Ag", "Ag", "Ag", "Ag", "Ag", "Ag", "Ag", "Ag", "Ag", "Ag", "Pd", "Ag", "Ag", "Ag", "Ag", "Ag", "Ag", "Ag", "Ag", "Ag", "Ag", "Ag", "Ag", "Ag", "Ag", "Ag", "Ag", "Ag", "Ag"], "cell": [[8.707596, -2.902532, 0.0], [2.902532, 8.707596, 0.0], [2.322026, 1.161013, 21.199068]], "positions": [[11.024552, 4.083655, 16.876289], [5.231151, 4.165595, 17.153513], [5.309874, 7.002224, 17.145376], [2.252711, 1.174765, 17.15757], [11.055122, 1.105252, 17.15353], [12.468425, 5.505682, 19.139303], [6.682605, 5.543765, 19.209647], [9.604242, 2.664202, 19.147734], [3.813283, 2.613307, 19.13905], [3.748226, 5.559472, 19.137764], [0.004562, 0.023237, 0.011478], [8.722959, 0.021952, 0.011779], [8.716797, 2.930223, 0.028494], [5.223981, 4.082802, 21.195457], [2.896252, 5.829591, 0.012446], [1.471916, 1.505021, 2.084611], [10.193491, 1.453352, 2.084541], [10.131384, 4.398836, 2.085629], [4.337023, 4.348232, 2.075926], [7.256636, 1.472655, 2.01568], [2.899436, 2.923566, 4.348925], [2.891089, 5.902474, 4.07488], [11.686561, 5.840108, 4.074364], [8.629351, 0.011398, 4.073559], [8.71748, 2.846192, 4.07016], [4.273727, 7.323664, 14.665264], [9.565825, -0.279998, 14.938514], [9.016824, 3.758599, 14.644019], [11.328019, 2.110009, 14.658648], [4.845867, 3.162788, 14.671119], [9.255229, 1.70977, 12.685741], [2.846008, 2.919845, 12.674784], [10.989502, 4.092142, 12.613791], [4.642117, 5.24388, 12.686338], [12.764435, 6.431685, 12.687848], [11.292608, 2.050288, 10.62136], [4.921425, 3.224973, 10.620754], [4.342123, 7.274333, 10.638824], [9.550931, -0.283036, 10.604922], [8.965059, 3.793231, 10.633133], [4.63063, 5.279473, 8.557224], [1.136963, 0.554875, 8.559928], [9.234736, 1.765058, 8.558793], [2.888187, 2.917712, 8.624694], [11.044174, 4.076426, 8.561719], [9.619535, -0.330152, 6.570159], [9.036836, 3.843844, 6.56434], [2.542749, 4.895945, 6.5668], [4.864388, 3.257927, 6.570602], [4.341843, 7.272458, 6.291889], [5.227252, 1.175907, 16.869055], [11.027907, 7.061529, 17.14951], [8.217675, 1.198112, 17.144546], [8.06152, 4.079296, 17.155747], [8.145776, 6.91447, 17.152066], [6.666964, 2.602857, 19.13685], [9.584255, -0.263455, 19.208377], [6.700213, 8.469187, 19.14736], [9.614204, 5.518066, 19.140361], [6.65119, -0.245209, 19.13443], [5.808329, 2.926022, 0.012152], [5.819845, 5.828717, 0.012522], [2.913868, 0.027216, 0.027444], [11.028068, 6.986735, 21.196318], [5.80004, 0.025601, 0.01174], [7.275029, 4.408383, 2.084596], [7.29147, 7.26169, 2.084292], [4.326401, 1.498441, 2.086767], [7.241111, -1.457008, 2.075201], [4.353554, 7.278112, 2.014123], [8.704614, 5.827117, 4.345074], [5.795158, 0.100765, 4.07346], [5.880976, 2.941538, 4.077785], [5.7258, 5.82077, 4.069028], [2.912947, -0.053509, 4.073335], [7.175652, 1.523233, 14.664895], [6.685357, 5.53937, 14.918054], [3.236235, 0.821365, 14.663381], [8.453428, 7.890088, 14.645052], [10.647243, 6.056327, 14.6592], [6.384825, 7.509159, 12.687088], [8.661992, 5.825265, 12.669437], [5.209148, 1.192395, 12.615587], [7.556139, -0.584975, 12.682911], [6.950432, 3.562876, 12.689168], [5.503129, -0.866849, 10.635865], [10.711403, 6.116023, 10.630765], [7.244596, 1.471721, 10.637048], [6.662517, 5.534467, 10.615926], [3.17592, 0.874008, 10.622579], [7.529242, -0.529978, 8.549964], [6.946258, 3.463125, 8.551891], [6.337896, 7.564128, 8.552036], [8.692807, 5.820866, 8.614617], [5.244194, 1.168146, 8.569041], [6.714904, 5.473512, 6.562561], [3.230829, 0.941354, 6.571503], [5.444297, -0.908704, 6.56129], [10.671721, 6.162707, 6.56431], [7.244883, 1.467724, 6.292299]]}, "relaxed_by_dft_angstrom": {"symbols": ["Ag", "Ag", "Ag", "Ag", "Ag", "Ag", "Ag", "Ag", "Ag", "Ag", "Ag", "Ag", "Ag", "Ag", "Ag", "Ag", "Ag", "Ag", "Ag", "Ag", "Ag", "Ag", "Ag", "Ag", "Ag", "Ag", "Ag", "Ag", "Ag", "Ag", "Ag", "Ag", "Ag", "Ag", "Ag", "Ag", "Ag", "Ag", "Ag", "Ag", "Ag", "Ag", "Ag", "Ag", "Ag", "Ag", "Ag", "Ag", "Ag", "Ag", "Ag", "Ag", "Ag", "Ag", "Ag", "Ag", "Ag", "Ag", "Ag", "Ag", "Ag", "Ag", "Ag", "Ag", "Ag", "Ag", "Ag", "Ag", "Ag", "Ag", "Ag", "Ag", "Ag", "Ag", "Ag", "Ag", "Ag", "Ag", "Ag", "Ag", "Ag", "Pd", "Ag", "Ag", "Ag", "Ag", "Ag", "Ag", "Ag", "Ag", "Ag", "Ag", "Ag", "Ag", "Ag", "Ag", "Ag", "Ag", "Ag", "Ag"], "cell": [[8.707596, -2.902532, 0.0], [2.902532, 8.707596, 0.0], [2.322026, 1.161013, 21.199068]], "positions": [[11.024552, 4.083655, 16.876289], [5.231151, 4.165595, 17.153513], [5.309874, 7.002224, 17.145376], [2.252711, 1.174765, 17.15757], [11.055122, 1.105252, 17.15353], [12.468425, 5.505682, 19.139303], [6.682605, 5.543765, 19.209647], [9.604242, 2.664202, 19.147734], [3.813283, 2.613307, 19.13905], [3.748226, 5.559472, 19.137764], [0.004562, 0.023237, 0.011478], [8.722959, 0.021952, 0.011779], [8.716797, 2.930223, 0.028494], [5.223981, 4.082802, 21.195457], [2.896252, 5.829591, 0.012446], [1.471916, 1.505021, 2.084611], [10.193491, 1.453352, 2.084541], [10.131384, 4.398836, 2.085629], [4.337023, 4.348232, 2.075926], [7.256636, 1.472655, 2.01568], [2.899436, 2.923566, 4.348925], [2.891089, 5.902474, 4.07488], [11.686561, 5.840108, 4.074364], [8.629351, 0.011398, 4.073559], [8.71748, 2.846192, 4.07016], [4.273727, 7.323664, 14.665264], [9.565825, -0.279998, 14.938514], [9.016824, 3.758599, 14.644019], [11.328019, 2.110009, 14.658648], [4.845867, 3.162788, 14.671119], [9.255229, 1.70977, 12.685741], [2.846008, 2.919845, 12.674784], [10.989502, 4.092142, 12.613791], [4.642117, 5.24388, 12.686338], [12.764435, 6.431685, 12.687848], [11.292608, 2.050288, 10.62136], [4.921425, 3.224973, 10.620754], [4.342123, 7.274333, 10.638824], [9.550931, -0.283036, 10.604922], [8.965059, 3.793231, 10.633133], [4.63063, 5.279473, 8.557224], [1.136963, 0.554875, 8.559928], [9.234736, 1.765058, 8.558793], [2.888187, 2.917712, 8.624694], [11.044174, 4.076426, 8.561719], [9.619535, -0.330152, 6.570159], [9.036836, 3.843844, 6.56434], [2.542749, 4.895945, 6.5668], [4.864388, 3.257927, 6.570602], [4.341843, 7.272458, 6.291889], [5.227252, 1.175907, 16.869055], [11.027907, 7.061529, 17.14951], [8.217675, 1.198112, 17.144546], [8.06152, 4.079296, 17.155747], [8.145776, 6.91447, 17.152066], [6.666964, 2.602857, 19.13685], [9.584255, -0.263455, 19.208377], [6.700213, 8.469187, 19.14736], [9.614204, 5.518066, 19.140361], [6.65119, -0.245209, 19.13443], [5.808329, 2.926022, 0.012152], [5.819845, 5.828717, 0.012522], [2.913868, 0.027216, 0.027444], [11.028068, 6.986735, 21.196318], [5.80004, 0.025601, 0.01174], [7.275029, 4.408383, 2.084596], [7.29147, 7.26169, 2.084292], [4.326401, 1.498441, 2.086767], [7.241111, -1.457008, 2.075201], [4.353554, 7.278112, 2.014123], [8.704614, 5.827117, 4.345074], [5.795158, 0.100765, 4.07346], [5.880976, 2.941538, 4.077785], [5.7258, 5.82077, 4.069028], [2.912947, -0.053509, 4.073335], [7.175652, 1.523233, 14.664895], [6.685357, 5.53937, 14.918054], [3.236235, 0.821365, 14.663381], [8.453428, 7.890088, 14.645052], [10.647243, 6.056327, 14.6592], [6.384825, 7.509159, 12.687088], [8.661992, 5.825265, 12.669437], [5.209148, 1.192395, 12.615587], [7.556139, -0.584975, 12.682911], [6.950432, 3.562876, 12.689168], [5.503129, -0.866849, 10.635865], [10.711403, 6.116023, 10.630765], [7.244596, 1.471721, 10.637048], [6.662517, 5.534467, 10.615926], [3.17592, 0.874008, 10.622579], [7.529242, -0.529978, 8.549964], [6.946258, 3.463125, 8.551891], [6.337896, 7.564128, 8.552036], [8.692807, 5.820866, 8.614617], [5.244194, 1.168146, 8.569041], [6.714904, 5.473512, 6.562561], [3.230829, 0.941354, 6.571503], [5.444297, -0.908704, 6.56129], [10.671721, 6.162707, 6.56431], [7.244883, 1.467724, 6.292299]]}}, {"cell": "Σ5(100) twist boundary with one Pd", "site": "in place of one Ag, 0.1 Å from site 1, with like sites only 2.71 Å apart, 10 neighbours at 2.68–2.98 Å and the next at 3.77", "energy_from_the_grain_eV": 0.085, "k_mesh": [4, 4, 2], "energy_eV": -759771.0461279742, "stress_GPa": [[1.2252, -0.0344, -0.0605], [-0.0344, 1.2692, -0.0266], [-0.0605, -0.0266, 0.494]], "total_site_moment_bohr_magnetons": 0.0, "start_made_by": "relaxation in the learned potential PET-OMat", "start_angstrom": {"symbols": ["Ag", "Ag", "Ag", "Pd", "Ag", "Ag", "Ag", "Ag", "Ag", "Ag", "Ag", "Ag", "Ag", "Ag", "Ag", "Ag", "Ag", "Ag", "Ag", "Ag", "Ag", "Ag", "Ag", "Ag", "Ag", "Ag", "Ag", "Ag", "Ag", "Ag", "Ag", "Ag", "Ag", "Ag", "Ag", "Ag", "Ag", "Ag", "Ag", "Ag", "Ag", "Ag", "Ag", "Ag", "Ag", "Ag", "Ag", "Ag", "Ag", "Ag", "Ag", "Ag", "Ag", "Ag", "Ag", "Ag", "Ag", "Ag", "Ag", "Ag", "Ag", "Ag", "Ag", "Ag", "Ag", "Ag", "Ag", "Ag", "Ag", "Ag", "Ag", "Ag", "Ag", "Ag", "Ag", "Ag", "Ag", "Ag", "Ag", "Ag", "Ag", "Ag", "Ag", "Ag", "Ag", "Ag", "Ag", "Ag", "Ag", "Ag", "Ag", "Ag", "Ag", "Ag", "Ag", "Ag", "Ag", "Ag", "Ag", "Ag"], "cell": [[8.707596, -2.902532, 0.0], [2.902532, 8.707596, 0.0], [2.322026, 1.161013, 21.199068]], "positions": [[11.042425, 4.068207, 16.8855], [5.238854, 4.203191, 17.150979], [5.354817, 7.074677, 17.124016], [2.283229, 1.211757, 17.211133], [11.066413, 1.092027, 17.152062], [12.508267, 5.522964, 19.13248], [6.69878, 5.567134, 19.199539], [9.622185, 2.668318, 19.144216], [3.823674, 2.627227, 19.132216], [3.76908, 5.581615, 19.125193], [0.026158, 0.036371, 0.011254], [8.743044, 0.035591, 0.009011], [8.744646, 2.941004, 0.018013], [5.239971, 4.097232, 21.182438], [2.920766, 5.844887, 0.009589], [1.491622, 1.514931, 2.078633], [10.216186, 1.466604, 2.076268], [10.154036, 4.411321, 2.086304], [4.35884, 4.357239, 2.067144], [7.273961, 1.486098, 2.005778], [2.909267, 2.926954, 4.339269], [2.91615, 5.909609, 4.068782], [11.708524, 5.856815, 4.079848], [8.648621, 0.029024, 4.057574], [8.741137, 2.854713, 4.065692], [4.243237, 7.305003, 14.670727], [9.579474, -0.306503, 14.979222], [9.010964, 3.717313, 14.667264], [11.323298, 2.088826, 14.66021], [4.822698, 3.138957, 14.692648], [9.246641, 1.700489, 12.689807], [2.828015, 2.897896, 12.687915], [10.983067, 4.07596, 12.619896], [4.639602, 5.220128, 12.692496], [12.731119, 6.428864, 12.70117], [11.281225, 2.035133, 10.624158], [4.898455, 3.205714, 10.619553], [4.3191, 7.263302, 10.635267], [9.532667, -0.290121, 10.6046], [8.952074, 3.768445, 10.621407], [4.604718, 5.267222, 8.54427], [1.118915, 0.546705, 8.549295], [9.217304, 1.749753, 8.550426], [2.868086, 2.911224, 8.616552], [11.02665, 4.064411, 8.558683], [9.599817, -0.343151, 6.560498], [9.011009, 3.837833, 6.570411], [2.514821, 4.889842, 6.550593], [4.845817, 3.250033, 6.558566], [4.334431, 7.266015, 6.286657], [5.197848, 1.188685, 16.889737], [11.095932, 7.053026, 17.166715], [8.218594, 1.205568, 17.148852], [8.074968, 4.090792, 17.169363], [8.197233, 6.916548, 17.154092], [6.675282, 2.618453, 19.132588], [9.606356, -0.253384, 19.212468], [6.724516, 8.492222, 19.141761], [9.643851, 5.522563, 19.143181], [6.676058, -0.237007, 19.130435], [5.827327, 2.938679, 0.002056], [5.840403, 5.84268, 0.001987], [2.934138, 0.042175, 0.022563], [11.052204, 6.993407, 21.194323], [5.818876, 0.035766, 0.003834], [7.296816, 4.414732, 2.07594], [7.312955, 7.270116, 2.074255], [4.347492, 1.510399, 2.080459], [7.260226, -1.447482, 2.071656], [4.374026, 7.290662, 2.011015], [8.714591, 5.828007, 4.341424], [5.815835, 0.105203, 4.065303], [5.902419, 2.952688, 4.076939], [5.748704, 5.831213, 4.057203], [2.937084, -0.048174, 4.064917], [7.159824, 1.503272, 14.675362], [6.654691, 5.526086, 14.942669], [3.190319, 0.799859, 14.724621], [8.415212, 7.904624, 14.655891], [10.622392, 6.051131, 14.695602], [6.33569, 7.521526, 12.689054], [8.630253, 5.813656, 12.678064], [5.168579, 1.170656, 12.626885], [7.545211, -0.581434, 12.697142], [6.923212, 3.521841, 12.695152], [5.474827, -0.862545, 10.621484], [10.704554, 6.111699, 10.619888], [7.22101, 1.455654, 10.637851], [6.627642, 5.517482, 10.60602], [3.1455, 0.86715, 10.617887], [7.507801, -0.537607, 8.542916], [6.923479, 3.449532, 8.552356], [6.315056, 7.556083, 8.54901], [8.672376, 5.813762, 8.61944], [5.222446, 1.162949, 8.555674], [6.697131, 5.463267, 6.562682], [3.20838, 0.936025, 6.567564], [5.419585, -0.915491, 6.548754], [10.649961, 6.149036, 6.561149], [7.235353, 1.461438, 6.286112]]}, "relaxed_by_dft_angstrom": {"symbols": ["Ag", "Ag", "Ag", "Pd", "Ag", "Ag", "Ag", "Ag", "Ag", "Ag", "Ag", "Ag", "Ag", "Ag", "Ag", "Ag", "Ag", "Ag", "Ag", "Ag", "Ag", "Ag", "Ag", "Ag", "Ag", "Ag", "Ag", "Ag", "Ag", "Ag", "Ag", "Ag", "Ag", "Ag", "Ag", "Ag", "Ag", "Ag", "Ag", "Ag", "Ag", "Ag", "Ag", "Ag", "Ag", "Ag", "Ag", "Ag", "Ag", "Ag", "Ag", "Ag", "Ag", "Ag", "Ag", "Ag", "Ag", "Ag", "Ag", "Ag", "Ag", "Ag", "Ag", "Ag", "Ag", "Ag", "Ag", "Ag", "Ag", "Ag", "Ag", "Ag", "Ag", "Ag", "Ag", "Ag", "Ag", "Ag", "Ag", "Ag", "Ag", "Ag", "Ag", "Ag", "Ag", "Ag", "Ag", "Ag", "Ag", "Ag", "Ag", "Ag", "Ag", "Ag", "Ag", "Ag", "Ag", "Ag", "Ag", "Ag"], "cell": [[8.707596, -2.902532, 0.0], [2.902532, 8.707596, 0.0], [2.322026, 1.161013, 21.199068]], "positions": [[11.042425, 4.068207, 16.8855], [5.238854, 4.203191, 17.150979], [5.354817, 7.074677, 17.124016], [2.283229, 1.211757, 17.211133], [11.066413, 1.092027, 17.152062], [12.508267, 5.522964, 19.13248], [6.69878, 5.567134, 19.199539], [9.622185, 2.668318, 19.144216], [3.823674, 2.627227, 19.132216], [3.76908, 5.581615, 19.125193], [0.026158, 0.036371, 0.011254], [8.743044, 0.035591, 0.009011], [8.744646, 2.941004, 0.018013], [5.239971, 4.097232, 21.182438], [2.920766, 5.844887, 0.009589], [1.491622, 1.514931, 2.078633], [10.216186, 1.466604, 2.076268], [10.154036, 4.411321, 2.086304], [4.35884, 4.357239, 2.067144], [7.273961, 1.486098, 2.005778], [2.909267, 2.926954, 4.339269], [2.91615, 5.909609, 4.068782], [11.708524, 5.856815, 4.079848], [8.648621, 0.029024, 4.057574], [8.741137, 2.854713, 4.065692], [4.243237, 7.305003, 14.670727], [9.579474, -0.306503, 14.979222], [9.010964, 3.717313, 14.667264], [11.323298, 2.088826, 14.66021], [4.822698, 3.138957, 14.692648], [9.246641, 1.700489, 12.689807], [2.828015, 2.897896, 12.687915], [10.983067, 4.07596, 12.619896], [4.639602, 5.220128, 12.692496], [12.731119, 6.428864, 12.70117], [11.281225, 2.035133, 10.624158], [4.898455, 3.205714, 10.619553], [4.3191, 7.263302, 10.635267], [9.532667, -0.290121, 10.6046], [8.952074, 3.768445, 10.621407], [4.604718, 5.267222, 8.54427], [1.118915, 0.546705, 8.549295], [9.217304, 1.749753, 8.550426], [2.868086, 2.911224, 8.616552], [11.02665, 4.064411, 8.558683], [9.599817, -0.343151, 6.560498], [9.011009, 3.837833, 6.570411], [2.514821, 4.889842, 6.550593], [4.845817, 3.250033, 6.558566], [4.334431, 7.266015, 6.286657], [5.197848, 1.188685, 16.889737], [11.095932, 7.053026, 17.166715], [8.218594, 1.205568, 17.148852], [8.074968, 4.090792, 17.169363], [8.197233, 6.916548, 17.154092], [6.675282, 2.618453, 19.132588], [9.606356, -0.253384, 19.212468], [6.724516, 8.492222, 19.141761], [9.643851, 5.522563, 19.143181], [6.676058, -0.237007, 19.130435], [5.827327, 2.938679, 0.002056], [5.840403, 5.84268, 0.001987], [2.934138, 0.042175, 0.022563], [11.052204, 6.993407, 21.194323], [5.818876, 0.035766, 0.003834], [7.296816, 4.414732, 2.07594], [7.312955, 7.270116, 2.074255], [4.347492, 1.510399, 2.080459], [7.260226, -1.447482, 2.071656], [4.374026, 7.290662, 2.011015], [8.714591, 5.828007, 4.341424], [5.815835, 0.105203, 4.065303], [5.902419, 2.952688, 4.076939], [5.748704, 5.831213, 4.057203], [2.937084, -0.048174, 4.064917], [7.159824, 1.503272, 14.675362], [6.654691, 5.526086, 14.942669], [3.190319, 0.799859, 14.724621], [8.415212, 7.904624, 14.655891], [10.622392, 6.051131, 14.695602], [6.33569, 7.521526, 12.689054], [8.630253, 5.813656, 12.678064], [5.168579, 1.170656, 12.626885], [7.545211, -0.581434, 12.697142], [6.923212, 3.521841, 12.695152], [5.474827, -0.862545, 10.621484], [10.704554, 6.111699, 10.619888], [7.22101, 1.455654, 10.637851], [6.627642, 5.517482, 10.60602], [3.1455, 0.86715, 10.617887], [7.507801, -0.537607, 8.542916], [6.923479, 3.449532, 8.552356], [6.315056, 7.556083, 8.54901], [8.672376, 5.813762, 8.61944], [5.222446, 1.162949, 8.555674], [6.697131, 5.463267, 6.562682], [3.20838, 0.936025, 6.567564], [5.419585, -0.915491, 6.548754], [10.649961, 6.149036, 6.561149], [7.235353, 1.461438, 6.286112]]}}, {"cell": "Σ5(100) twist boundary with one Pd", "site": "interstitial, with the grains slid, 9 neighbours at 2.62–2.88 Å and the next at 3.33", "energy_from_the_grain_eV": 0.563, "k_mesh": [4, 4, 2], "energy_eV": -767374.4876287014, "stress_GPa": [[-0.2299, -0.0734, -0.14], [-0.0734, 0.0491, -0.035], [-0.14, -0.035, -0.3141]], "total_site_moment_bohr_magnetons": 0.0, "start_made_by": "relaxation in the learned potential PET-OMat", "start_angstrom": {"symbols": ["Ag", "Ag", "Ag", "Ag", "Ag", "Ag", "Ag", "Ag", "Ag", "Ag", "Ag", "Ag", "Ag", "Ag", "Ag", "Ag", "Ag", "Ag", "Ag", "Ag", "Ag", "Ag", "Ag", "Ag", "Ag", "Ag", "Ag", "Ag", "Ag", "Ag", "Ag", "Ag", "Ag", "Ag", "Ag", "Ag", "Ag", "Ag", "Ag", "Ag", "Ag", "Ag", "Ag", "Ag", "Ag", "Ag", "Ag", "Ag", "Ag", "Ag", "Ag", "Ag", "Ag", "Ag", "Ag", "Ag", "Ag", "Ag", "Ag", "Ag", "Ag", "Ag", "Ag", "Ag", "Ag", "Ag", "Ag", "Ag", "Ag", "Ag", "Ag", "Ag", "Ag", "Ag", "Ag", "Ag", "Ag", "Ag", "Ag", "Ag", "Ag", "Ag", "Ag", "Ag", "Ag", "Ag", "Ag", "Ag", "Ag", "Ag", "Ag", "Ag", "Ag", "Ag", "Ag", "Ag", "Ag", "Ag", "Ag", "Ag", "Pd"], "cell": [[8.707596, -2.902532, 0.0], [2.902532, 8.707596, 0.0], [2.322026, 1.161013, 21.199068]], "positions": [[10.49315, 3.853786, 17.107969], [4.74189, 4.166391, 17.171644], [4.489663, 6.898585, 17.29091], [2.191877, 1.137577, 17.056279], [10.691013, 1.047545, 17.20231], [12.1524, 5.371825, 19.428509], [6.465904, 5.472222, 18.970496], [9.156935, 2.471502, 19.193927], [3.499817, 2.475162, 19.185127], [3.342735, 5.382125, 19.298448], [-0.286582, -0.119994, 0.115229], [8.366649, -0.144399, 0.085512], [8.31957, 2.745318, 0.119225], [4.895926, 3.931029, 21.213779], [2.604306, 5.615522, 0.066052], [1.111087, 1.351129, 2.140005], [9.810556, 1.269026, 2.120298], [9.778393, 4.235043, 2.036232], [4.013961, 4.211392, 2.116575], [6.909607, 1.287604, 2.080538], [2.636492, 2.821774, 4.222225], [2.470418, 5.719393, 4.04264], [11.302826, 5.590624, 4.045065], [8.257599, -0.200663, 4.279602], [8.346824, 2.782799, 4.070873], [4.676629, 7.552374, 14.654726], [9.797107, -0.14449, 14.82794], [9.266103, 3.957504, 14.622621], [11.70397, 2.288148, 14.869196], [5.250602, 3.338517, 14.617307], [9.639218, 1.919559, 12.685332], [3.180098, 3.130377, 12.681141], [11.343747, 4.239433, 12.649503], [4.906766, 5.426348, 12.635186], [13.067787, 6.619172, 12.638235], [11.617772, 2.229693, 10.5819], [5.238405, 3.398653, 10.586988], [4.664528, 7.472972, 10.609398], [9.899929, -0.079193, 10.588778], [9.321639, 3.968905, 10.617164], [4.96427, 5.466878, 8.593293], [1.510561, 0.763848, 8.527728], [9.583772, 1.979306, 8.512955], [3.214819, 3.064012, 8.570044], [11.339303, 4.267669, 8.5435], [9.882453, -0.074043, 6.561564], [9.421463, 4.006218, 6.360498], [2.965333, 5.049317, 6.582482], [5.266018, 3.488681, 6.606299], [4.575947, 7.422099, 6.437606], [5.240253, 1.437934, 16.83377], [11.120379, 6.74518, 17.313214], [7.943062, 0.76608, 17.135228], [7.456, 3.513767, 16.817158], [8.696107, 5.946944, 16.631869], [6.335059, 2.485821, 19.184458], [9.325564, -0.419863, 19.298827], [6.289669, 8.319483, 19.189961], [9.29421, 5.335386, 19.252956], [6.206141, -0.5138, 18.952025], [5.429159, 2.793228, 0.030327], [5.461183, 5.66914, -0.00901], [2.584531, -0.164616, 0.014933], [10.639457, 6.887707, 21.251003], [5.42616, -0.142536, 0.021731], [6.877751, 4.261419, 2.124336], [6.891207, 7.085712, 2.127454], [3.972292, 1.324337, 2.044352], [6.897293, -1.578389, 2.105216], [4.056632, 7.085943, 2.074631], [8.437513, 5.719275, 4.212317], [5.367706, -0.093228, 4.059156], [5.49871, 2.682781, 4.069511], [5.356668, 5.59851, 4.295507], [2.541977, -0.120193, 4.095657], [7.555883, 1.695358, 14.594903], [6.824795, 5.663408, 14.683796], [3.519073, 1.092605, 14.608744], [8.854757, 8.092419, 14.723524], [11.014582, 6.21463, 14.648986], [6.712964, 7.73108, 12.651573], [8.998014, 6.026601, 12.641434], [5.534347, 1.344701, 12.589462], [7.877297, -0.380524, 12.635434], [7.26659, 3.706872, 12.594815], [5.825564, -0.673401, 10.582432], [11.05821, 6.294867, 10.595607], [7.586189, 1.66246, 10.602141], [6.983131, 5.728077, 10.590707], [3.498775, 1.068458, 10.612297], [7.874618, -0.34559, 8.593153], [7.319997, 3.671492, 8.538497], [6.682443, 7.784834, 8.520724], [9.024389, 5.966701, 8.577817], [5.539972, 1.367168, 8.55012], [6.990916, 5.735397, 6.567468], [3.624797, 1.109429, 6.369562], [5.874194, -0.750604, 6.596639], [11.064952, 6.381947, 6.590976], [7.479459, 1.626126, 6.430087], [6.845496, 7.79378, 16.537337]]}, "relaxed_by_dft_angstrom": {"symbols": ["Ag", "Ag", "Ag", "Ag", "Ag", "Ag", "Ag", "Ag", "Ag", "Ag", "Ag", "Ag", "Ag", "Ag", "Ag", "Ag", "Ag", "Ag", "Ag", "Ag", "Ag", "Ag", "Ag", "Ag", "Ag", "Ag", "Ag", "Ag", "Ag", "Ag", "Ag", "Ag", "Ag", "Ag", "Ag", "Ag", "Ag", "Ag", "Ag", "Ag", "Ag", "Ag", "Ag", "Ag", "Ag", "Ag", "Ag", "Ag", "Ag", "Ag", "Ag", "Ag", "Ag", "Ag", "Ag", "Ag", "Ag", "Ag", "Ag", "Ag", "Ag", "Ag", "Ag", "Ag", "Ag", "Ag", "Ag", "Ag", "Ag", "Ag", "Ag", "Ag", "Ag", "Ag", "Ag", "Ag", "Ag", "Ag", "Ag", "Ag", "Ag", "Ag", "Ag", "Ag", "Ag", "Ag", "Ag", "Ag", "Ag", "Ag", "Ag", "Ag", "Ag", "Ag", "Ag", "Ag", "Ag", "Ag", "Ag", "Ag", "Pd"], "cell": [[8.707596, -2.902532, 0.0], [2.902532, 8.707596, 0.0], [2.322026, 1.161013, 21.199068]], "positions": [[10.49315, 3.853786, 17.107969], [4.74189, 4.166391, 17.171644], [4.489663, 6.898585, 17.29091], [2.191877, 1.137577, 17.056279], [10.691013, 1.047545, 17.20231], [12.1524, 5.371825, 19.428509], [6.465904, 5.472222, 18.970496], [9.156935, 2.471502, 19.193927], [3.499817, 2.475162, 19.185127], [3.342735, 5.382125, 19.298448], [-0.286582, -0.119994, 0.115229], [8.366649, -0.144399, 0.085512], [8.31957, 2.745318, 0.119225], [4.895926, 3.931029, 21.213779], [2.604306, 5.615522, 0.066052], [1.111087, 1.351129, 2.140005], [9.810556, 1.269026, 2.120298], [9.778393, 4.235043, 2.036232], [4.013961, 4.211392, 2.116575], [6.909607, 1.287604, 2.080538], [2.636492, 2.821774, 4.222225], [2.470418, 5.719393, 4.04264], [11.302826, 5.590624, 4.045065], [8.257599, -0.200663, 4.279602], [8.346824, 2.782799, 4.070873], [4.676629, 7.552374, 14.654726], [9.797107, -0.14449, 14.82794], [9.266103, 3.957504, 14.622621], [11.70397, 2.288148, 14.869196], [5.250602, 3.338517, 14.617307], [9.639218, 1.919559, 12.685332], [3.180098, 3.130377, 12.681141], [11.343747, 4.239433, 12.649503], [4.906766, 5.426348, 12.635186], [13.067787, 6.619172, 12.638235], [11.617772, 2.229693, 10.5819], [5.238405, 3.398653, 10.586988], [4.664528, 7.472972, 10.609398], [9.899929, -0.079193, 10.588778], [9.321639, 3.968905, 10.617164], [4.96427, 5.466878, 8.593293], [1.510561, 0.763848, 8.527728], [9.583772, 1.979306, 8.512955], [3.214819, 3.064012, 8.570044], [11.339303, 4.267669, 8.5435], [9.882453, -0.074043, 6.561564], [9.421463, 4.006218, 6.360498], [2.965333, 5.049317, 6.582482], [5.266018, 3.488681, 6.606299], [4.575947, 7.422099, 6.437606], [5.240253, 1.437934, 16.83377], [11.120379, 6.74518, 17.313214], [7.943062, 0.76608, 17.135228], [7.456, 3.513767, 16.817158], [8.696107, 5.946944, 16.631869], [6.335059, 2.485821, 19.184458], [9.325564, -0.419863, 19.298827], [6.289669, 8.319483, 19.189961], [9.29421, 5.335386, 19.252956], [6.206141, -0.5138, 18.952025], [5.429159, 2.793228, 0.030327], [5.461183, 5.66914, -0.00901], [2.584531, -0.164616, 0.014933], [10.639457, 6.887707, 21.251003], [5.42616, -0.142536, 0.021731], [6.877751, 4.261419, 2.124336], [6.891207, 7.085712, 2.127454], [3.972292, 1.324337, 2.044352], [6.897293, -1.578389, 2.105216], [4.056632, 7.085943, 2.074631], [8.437513, 5.719275, 4.212317], [5.367706, -0.093228, 4.059156], [5.49871, 2.682781, 4.069511], [5.356668, 5.59851, 4.295507], [2.541977, -0.120193, 4.095657], [7.555883, 1.695358, 14.594903], [6.824795, 5.663408, 14.683796], [3.519073, 1.092605, 14.608744], [8.854757, 8.092419, 14.723524], [11.014582, 6.21463, 14.648986], [6.712964, 7.73108, 12.651573], [8.998014, 6.026601, 12.641434], [5.534347, 1.344701, 12.589462], [7.877297, -0.380524, 12.635434], [7.26659, 3.706872, 12.594815], [5.825564, -0.673401, 10.582432], [11.05821, 6.294867, 10.595607], [7.586189, 1.66246, 10.602141], [6.983131, 5.728077, 10.590707], [3.498775, 1.068458, 10.612297], [7.874618, -0.34559, 8.593153], [7.319997, 3.671492, 8.538497], [6.682443, 7.784834, 8.520724], [9.024389, 5.966701, 8.577817], [5.539972, 1.367168, 8.55012], [6.990916, 5.735397, 6.567468], [3.624797, 1.109429, 6.369562], [5.874194, -0.750604, 6.596639], [11.064952, 6.381947, 6.590976], [7.479459, 1.626126, 6.430087], [6.845496, 7.79378, 16.537337]]}}], "run_times": ["r²SCAN equation of state in the DFT code (1 atoms): 14 s on 16 vCPUs (Intel Xeon).", "vibrations with the learned potential PET-OMat (108 atoms): 63 s on 16 vCPUs (Intel Xeon).", "search for sites, and vibrations, with the learned potential PET-OMat, 4 runs (88 to 108 atoms): 102 to 182 s each on 16 vCPUs (AMD EPYC, Intel Xeon).", "r²SCAN relaxation, 16 runs (88 to 108 atoms): 119 to 535 s each on 16 vCPUs (AMD EPYC, Intel Xeon).", "search for the boundary's structure with the learned potential PET-OMat, 3 runs (88 to 100 atoms): 48 to 56 s each on 16 vCPUs (Intel Xeon)."]}